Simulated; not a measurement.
{"material": "W in hcp Co at 400 K", "family": "solutes at the grain boundaries of liners, plugs and other chip metals", "design": {"metal": "hcp Co", "solute": "W", "kelvin": 400}, "subject": "A solute's segregation to high-angle grain boundaries of a metal", "method": "The DFT code: r²SCAN with PAW at 420 eV and Gaussian smearing of 0.2 eV, extrapolated to none, with spin where the host is Co, and a starting spin on solutes that may keep one. One solute lies in a crystal of 96 to 128 atoms, or at one of three high-angle boundaries in a periodic bicrystal of 80 to 112. The learned potential PET-OMat (or PET-MAD, for Ti, and for O and F in Co, Mo and W) picks up to four sites at each, and DFT relaxes them. The boundaries' widths, the harmonic vibrations and the thermal expansion come from such a potential. White and Coghlan's isotherm combines the sites. Each energy is corrected, from DFT's stress, for the strain that the cell would release if the grain could swell or the boundary widen. The boundary's stiffness is the potential's.", "check_against_measurements": {"summary": "No usable free energy of one solute was found measured in any of these metals, so the checks are on others. On fourteen pairs in Cu, Ni, Al, Pt and Nb, the change between two solutes was 0.28 eV off, against 0.46 for predicting no change, and on ten in Fe it was 0.55 against 0.35, mostly since P and S were 1.1 and 0.7 eV too strong, with nearly every large change in the right direction. The measured values were about 0.6 of ours, so the error grows with the strength. Four pairs in hcp metals were checked, which is too few for a verdict. Ca and Y in Mg (−0.37 and −0.25 eV) were near the −0.32 and −0.27 that we derived from single boundaries' profiles (Mouhib 2024, whose own value from the peak is about −0.16, and Robson 2016). Co and Cr in Zr were too strong by 1.2 and 0.5 eV, against tracer diffusion's −0.07 and 0 (Corvalán Moya 2007), and the cause is unchecked. In an as-grown Ru film, which needn't be at equilibrium, one impurity that segregates in our calculation wasn't enriched at the boundaries (Wang and co-workers). Nothing checks the deepest site or the added volume, and the clean boundaries' energies, which the reports print, failed a check against hot metals, by threefold in W and Mo.", "properties": {"free energy of segregation to the boundaries": {"bar": "unchecked", "least_change_taken_as_resolved": "0.7 eV"}}, "failed": {"a clean boundary's energy": "an error in a change of 0.60 in the logarithm, against a bar of 0.30 and 0.50 for predicting no change"}}, "limits": "Three ordered boundaries stand for a polycrystal's. The sites fill independently, so solutes neither attract nor repel one another, beyond their own images 5 to 10 Å away. Whether the solute would dissolve or precipitate isn't tested. A site is set aside if the boundary rebuilds around it and stays so without the solute. In the small cell one grain can slide about 1 Å towards a solute. Such sites are kept, and their number is rough. A solute with no preference comes out near −0.05 eV, since the sites that are counted can make several monolayers. The boundaries in Ti, hcp Co and Au include twins or other boundaries of low energy, since some that are more general rebuild in the potential. r²SCAN in the DFT code gives hcp Co a fault of −75 mJ/m², against a measured 27 (Korner 1983), and magnetises Pd, which is held nonmagnetic here. The causes are unchecked. A solute with spin starts from one state in each cell, and no lower one is sought. In test cells of non-magnetic metals, of which only Cu's had a grain boundary, other starts lowered none by more than 0.13 eV, except Co in Au (0.7 eV). At the twist boundaries of Ti and hcp Co, the k-mesh lacks some of the cell's symmetry along its long axis, which the DFT code may warn of. The effect wasn't measured.", "values": [{"property": "volume that one dissolved atom adds", "value": 4.614, "unit": "Å³"}, {"property": "free energy of segregation to the boundaries", "value": -0.083, "unit": "eV"}, {"property": "segregation energy at the deepest site that was calculated", "value": -0.182, "unit": "eV"}], "free_energy_of_segregation_eV_by_kelvin": {"400": -0.083, "500": -0.086, "600": -0.092, "700": -0.099, "800": -0.108, "900": -0.117}, "report": "Co is hcp here, with a = 2.471 Å, c = 4.017 Å and a bulk modulus of 233 GPa, and is ferromagnetic, with 1.88 µB an atom.\nIn the grain, W (in place of one Co, 12 neighbours at 2.52 Å and the next at 3.47, -0.4 µB) changes the volume by +4.61 Å³, or +43% of one Co atom's. The learned potential PET-OMat relaxed that cell, and r²SCAN relaxed it further.\nThe energy to move one W from the grain to each site, without vibrations, so that a negative one attracts it. The learned potential PET-OMat picked and first relaxed these sites, and r²SCAN in the DFT code relaxed them further wherever its forces asked for that. A site's number names a place in that clean boundary, and is the same for every solute in this metal. Its count can take in other sites that are nearly alike.\n  (11-22) twin, clean 0.46 J/m² at 0 K:\n    -0.15 eV, counted as 9.9 sites/nm² (in place of one Co, 0.0 Å from site 3, with like sites only 2.48 Å apart, 12 neighbours at 2.52–2.60 Å and the next at 3.42, -0.4 µB)\n    +0.02 eV, counted as 19.8 sites/nm² (in place of one Co, 0.1 Å from site 1, with like sites only 2.31 Å apart, 11 neighbours at 2.38–2.60 Å and the next at 3.24, -0.4 µB)\n    +0.05 eV, counted as 29.7 sites/nm² (in place of one Co, 0.0 Å from site 2, with like sites only 2.46 Å apart, 12 neighbours at 2.49–2.58 Å and the next at 3.43, -0.4 µB)\n    Sites set aside, since the metal stayed rebuilt in the potential once the solute was gone: 1.\n  (10-13) twin, clean 0.31 J/m² at 0 K:\n    -0.18 eV, counted as 5.3 sites/nm² (in place of one Co, 0.1 Å from site 4, with like sites only 2.47 Å apart, 12 neighbours at 2.51–2.61 Å and the next at 3.43, -0.4 µB)\n    -0.01 eV, counted as 10.7 sites/nm² (in place of one Co, 0.0 Å from site 7, with like sites only 2.45 Å apart, 12 neighbours at 2.46–2.60 Å and the next at 3.40, -0.4 µB)\n    +0.05 eV, counted as 32.1 sites/nm² (in place of one Co, 0.0 Å from site 3, with like sites only 2.47 Å apart, 12 neighbours at 2.47–2.59 Å and the next at 3.42, -0.4 µB)\n  Σ7(0001) twist, clean 0.39 J/m² at 0 K:\n    +0.05 eV, counted as 16.2 sites/nm² (in place of one Co, 0.4 Å from site 1, with like sites only 2.26 Å apart, 10 neighbours at 2.32–2.62 Å and the next at 3.07, -0.2 µB)\n    +0.18 eV, counted as 32.4 sites/nm² (in place of one Co, 0.0 Å from site 6, with like sites only 2.42 Å apart, 12 neighbours at 2.49–2.55 Å and the next at 3.44, -0.4 µB)\n    +0.22 eV, counted as 27.0 sites/nm² (in place of one Co, 0.0 Å from site 6, with like sites only 2.42 Å apart, 12 neighbours at 2.49–2.55 Å and the next at 3.42, -0.3 µB)\n    Sites set aside, since the metal stayed rebuilt in the potential once the solute was gone: 1.\nTo the three boundaries together, at 400 K and a quarter of a monolayer, the free energy of segregation is -0.08 eV. It would be -0.07 without the vibrations and thermal expansion, which are the learned potential's, on the structures that it relaxed.\nThe isotherm gives every solute a lone atom's energy, even on neighbouring sites. If only every second one could fill where like sites are marked as close, and no site but those listed, the free energy would be -0.04 eV.", "cells": [{"cell": "clean grain", "dft_version": "0.2.0", "k_mesh": [7, 7, 5], "energy_eV": -492626.2541884353, "stress_GPa": [[-0.0817, 0.0, -0.0], [0.0, -0.0817, -0.0], [-0.0, -0.0, -0.3744]], "total_site_moment_bohr_magnetons": 180.86, "start_made_by": "the ideal lattice", "start_angstrom": {"symbols": ["Co", "Co", "Co", "Co", "Co", "Co", "Co", "Co", "Co", "Co", "Co", "Co", "Co", "Co", "Co", "Co", "Co", "Co", "Co", "Co", "Co", "Co", "Co", "Co", "Co", "Co", "Co", "Co", "Co", "Co", "Co", "Co", "Co", "Co", "Co", "Co", "Co", "Co", "Co", "Co", "Co", "Co", "Co", "Co", "Co", "Co", "Co", "Co", "Co", "Co", "Co", "Co", "Co", "Co", "Co", "Co", "Co", "Co", "Co", "Co", "Co", "Co", "Co", "Co", "Co", "Co", "Co", "Co", "Co", "Co", "Co", "Co", "Co", "Co", "Co", "Co", "Co", "Co", "Co", "Co", "Co", "Co", "Co", "Co", "Co", "Co", "Co", "Co", "Co", "Co", "Co", "Co", "Co", "Co", "Co", "Co"], "cell": [[9.8848, 0.0, 0.0], [-4.9424, 8.560488, 0.0], [0.0, 0.0, 12.0507]], "positions": [[0.0, 0.0, 0.0], [0.0, 1.426748, 2.00845], [0.0, 0.0, 4.0169], [0.0, 1.426748, 6.02535], [0.0, 0.0, 8.0338], [0.0, 1.426748, 10.04225], [-1.2356, 2.140122, 0.0], [-1.2356, 3.56687, 2.00845], [-1.2356, 2.140122, 4.0169], [-1.2356, 3.56687, 6.02535], [-1.2356, 2.140122, 8.0338], [-1.2356, 3.56687, 10.04225], [-2.4712, 4.280244, 0.0], [-2.4712, 5.706992, 2.00845], [-2.4712, 4.280244, 4.0169], [-2.4712, 5.706992, 6.02535], [-2.4712, 4.280244, 8.0338], [-2.4712, 5.706992, 10.04225], [-3.7068, 6.420366, 0.0], [-3.7068, 7.847114, 2.00845], [-3.7068, 6.420366, 4.0169], [-3.7068, 7.847114, 6.02535], [-3.7068, 6.420366, 8.0338], [-3.7068, 7.847114, 10.04225], [2.4712, 0.0, 0.0], [2.4712, 1.426748, 2.00845], [2.4712, 0.0, 4.0169], [2.4712, 1.426748, 6.02535], [2.4712, 0.0, 8.0338], [2.4712, 1.426748, 10.04225], [1.2356, 2.140122, 0.0], [1.2356, 3.56687, 2.00845], [1.2356, 2.140122, 4.0169], [1.2356, 3.56687, 6.02535], [1.2356, 2.140122, 8.0338], [1.2356, 3.56687, 10.04225], [0.0, 4.280244, 0.0], [0.0, 5.706992, 2.00845], [0.0, 4.280244, 4.0169], [0.0, 5.706992, 6.02535], [0.0, 4.280244, 8.0338], [0.0, 5.706992, 10.04225], [-1.2356, 6.420366, 0.0], [-1.2356, 7.847114, 2.00845], [-1.2356, 6.420366, 4.0169], [-1.2356, 7.847114, 6.02535], [-1.2356, 6.420366, 8.0338], [-1.2356, 7.847114, 10.04225], [4.9424, 0.0, 0.0], [4.9424, 1.426748, 2.00845], [4.9424, 0.0, 4.0169], [4.9424, 1.426748, 6.02535], [4.9424, 0.0, 8.0338], [4.9424, 1.426748, 10.04225], [3.7068, 2.140122, 0.0], [3.7068, 3.56687, 2.00845], [3.7068, 2.140122, 4.0169], [3.7068, 3.56687, 6.02535], [3.7068, 2.140122, 8.0338], [3.7068, 3.56687, 10.04225], [2.4712, 4.280244, 0.0], [2.4712, 5.706992, 2.00845], [2.4712, 4.280244, 4.0169], [2.4712, 5.706992, 6.02535], [2.4712, 4.280244, 8.0338], [2.4712, 5.706992, 10.04225], [1.2356, 6.420366, 0.0], [1.2356, 7.847114, 2.00845], [1.2356, 6.420366, 4.0169], [1.2356, 7.847114, 6.02535], [1.2356, 6.420366, 8.0338], [1.2356, 7.847114, 10.04225], [7.4136, 0.0, 0.0], [7.4136, 1.426748, 2.00845], [7.4136, 0.0, 4.0169], [7.4136, 1.426748, 6.02535], [7.4136, 0.0, 8.0338], [7.4136, 1.426748, 10.04225], [6.178, 2.140122, 0.0], [6.178, 3.56687, 2.00845], [6.178, 2.140122, 4.0169], [6.178, 3.56687, 6.02535], [6.178, 2.140122, 8.0338], [6.178, 3.56687, 10.04225], [4.9424, 4.280244, 0.0], [4.9424, 5.706992, 2.00845], [4.9424, 4.280244, 4.0169], [4.9424, 5.706992, 6.02535], [4.9424, 4.280244, 8.0338], [4.9424, 5.706992, 10.04225], [3.7068, 6.420366, 0.0], [3.7068, 7.847114, 2.00845], [3.7068, 6.420366, 4.0169], [3.7068, 7.847114, 6.02535], [3.7068, 6.420366, 8.0338], [3.7068, 7.847114, 10.04225]]}, "relaxed_by_dft_angstrom": {"symbols": ["Co", "Co", "Co", "Co", "Co", "Co", "Co", "Co", "Co", "Co", "Co", "Co", "Co", "Co", "Co", "Co", "Co", "Co", "Co", "Co", "Co", "Co", "Co", "Co", "Co", "Co", "Co", "Co", "Co", "Co", "Co", "Co", "Co", "Co", "Co", "Co", "Co", "Co", "Co", "Co", "Co", "Co", "Co", "Co", "Co", "Co", "Co", "Co", "Co", "Co", "Co", "Co", "Co", "Co", "Co", "Co", "Co", "Co", "Co", "Co", "Co", "Co", "Co", "Co", "Co", "Co", "Co", "Co", "Co", "Co", "Co", "Co", "Co", "Co", "Co", "Co", "Co", "Co", "Co", "Co", "Co", "Co", "Co", "Co", "Co", "Co", "Co", "Co", "Co", "Co", "Co", "Co", "Co", "Co", "Co", "Co"], "cell": [[9.8848, 0.0, 0.0], [-4.9424, 8.560488, 0.0], [0.0, 0.0, 12.0507]], "positions": [[-0.0, 0.0, -0.0], [-0.0, 1.426748, 2.00845], [-0.0, 0.0, 4.0169], [-0.0, 1.426748, 6.02535], [-0.0, 0.0, 8.0338], [-0.0, 1.426748, 10.04225], [-1.2356, 2.140122, -0.0], [-1.2356, 3.56687, 2.00845], [-1.2356, 2.140122, 4.0169], [-1.2356, 3.56687, 6.02535], [-1.2356, 2.140122, 8.0338], [-1.2356, 3.56687, 10.04225], [-2.4712, 4.280244, -0.0], [-2.4712, 5.706992, 2.00845], [-2.4712, 4.280244, 4.0169], [-2.4712, 5.706992, 6.02535], [-2.4712, 4.280244, 8.0338], [-2.4712, 5.706992, 10.04225], [-3.7068, 6.420366, -0.0], [-3.7068, 7.847114, 2.00845], [-3.7068, 6.420366, 4.0169], [-3.7068, 7.847114, 6.02535], [-3.7068, 6.420366, 8.0338], [-3.7068, 7.847114, 10.04225], [2.4712, 0.0, -0.0], [2.4712, 1.426748, 2.00845], [2.4712, 0.0, 4.0169], [2.4712, 1.426748, 6.02535], [2.4712, 0.0, 8.0338], [2.4712, 1.426748, 10.04225], [1.2356, 2.140122, -0.0], [1.2356, 3.56687, 2.00845], [1.2356, 2.140122, 4.0169], [1.2356, 3.56687, 6.02535], [1.2356, 2.140122, 8.0338], [1.2356, 3.56687, 10.04225], [-0.0, 4.280244, -0.0], [-0.0, 5.706992, 2.00845], [-0.0, 4.280244, 4.0169], [-0.0, 5.706992, 6.02535], [-0.0, 4.280244, 8.0338], [-0.0, 5.706992, 10.04225], [-1.2356, 6.420366, -0.0], [-1.2356, 7.847114, 2.00845], [-1.2356, 6.420366, 4.0169], [-1.2356, 7.847114, 6.02535], [-1.2356, 6.420366, 8.0338], [-1.2356, 7.847114, 10.04225], [4.9424, 0.0, -0.0], [4.9424, 1.426748, 2.00845], [4.9424, 0.0, 4.0169], [4.9424, 1.426748, 6.02535], [4.9424, 0.0, 8.0338], [4.9424, 1.426748, 10.04225], [3.7068, 2.140122, -0.0], [3.7068, 3.56687, 2.00845], [3.7068, 2.140122, 4.0169], [3.7068, 3.56687, 6.02535], [3.7068, 2.140122, 8.0338], [3.7068, 3.56687, 10.04225], [2.4712, 4.280244, -0.0], [2.4712, 5.706992, 2.00845], [2.4712, 4.280244, 4.0169], [2.4712, 5.706992, 6.02535], [2.4712, 4.280244, 8.0338], [2.4712, 5.706992, 10.04225], [1.2356, 6.420366, -0.0], [1.2356, 7.847114, 2.00845], [1.2356, 6.420366, 4.0169], [1.2356, 7.847114, 6.02535], [1.2356, 6.420366, 8.0338], [1.2356, 7.847114, 10.04225], [7.4136, 0.0, -0.0], [7.4136, 1.426748, 2.00845], [7.4136, 0.0, 4.0169], [7.4136, 1.426748, 6.02535], [7.4136, 0.0, 8.0338], [7.4136, 1.426748, 10.04225], [6.178, 2.140122, -0.0], [6.178, 3.56687, 2.00845], [6.178, 2.140122, 4.0169], [6.178, 3.56687, 6.02535], [6.178, 2.140122, 8.0338], [6.178, 3.56687, 10.04225], [4.9424, 4.280244, -0.0], [4.9424, 5.706992, 2.00845], [4.9424, 4.280244, 4.0169], [4.9424, 5.706992, 6.02535], [4.9424, 4.280244, 8.0338], [4.9424, 5.706992, 10.04225], [3.7068, 6.420366, -0.0], [3.7068, 7.847114, 2.00845], [3.7068, 6.420366, 4.0169], [3.7068, 7.847114, 6.02535], [3.7068, 6.420366, 8.0338], [3.7068, 7.847114, 10.04225]]}}, {"cell": "grain with one W", "site": "in place of one Co, 12 neighbours at 2.52 Å and the next at 3.47, -0.4 µB", "energy_from_the_grain_eV": 0.0, "dft_version": "0.2.0", "k_mesh": [7, 7, 5], "energy_eV": -497890.8822408059, "stress_GPa": [[-1.2038, -0.0, -0.0], [-0.0, -1.2038, -0.0], [-0.0, -0.0, -1.2877]], "total_site_moment_bohr_magnetons": 176.41, "start_made_by": "relaxation in the learned potential PET-OMat", "start_angstrom": {"symbols": ["W", "Co", "Co", "Co", "Co", "Co", "Co", "Co", "Co", "Co", "Co", "Co", "Co", "Co", "Co", "Co", "Co", "Co", "Co", "Co", "Co", "Co", "Co", "Co", "Co", "Co", "Co", "Co", "Co", "Co", "Co", "Co", "Co", "Co", "Co", "Co", "Co", "Co", "Co", "Co", "Co", "Co", "Co", "Co", "Co", "Co", "Co", "Co", "Co", "Co", "Co", "Co", "Co", "Co", "Co", "Co", "Co", "Co", "Co", "Co", "Co", "Co", "Co", "Co", "Co", "Co", "Co", "Co", "Co", "Co", "Co", "Co", "Co", "Co", "Co", "Co", "Co", "Co", "Co", "Co", "Co", "Co", "Co", "Co", "Co", "Co", "Co", "Co", "Co", "Co", "Co", "Co", "Co", "Co", "Co", "Co"], "cell": [[9.8848, 0.0, 0.0], [-4.9424, 8.560488, 0.0], [0.0, 0.0, 12.0507]], "positions": [[0.000944, 0.003896, 0.004883], [0.000944, 1.460934, 2.051565], [0.000944, 0.003896, 4.016798], [0.000944, 1.429803, 6.030233], [0.000944, 0.003896, 8.043668], [0.000944, 1.460934, 10.008901], [-1.254189, 2.18118, 0.004883], [-1.235725, 3.5756, 2.019955], [-1.241114, 2.145756, 4.032669], [-1.234272, 3.572977, 6.030233], [-1.241114, 2.145756, 8.027797], [-1.235725, 3.5756, 10.040511], [-2.467317, 4.285837, 0.004883], [-2.466605, 5.707546, 2.019955], [-2.471499, 4.283423, 4.023731], [-2.46815, 5.710116, 6.030233], [-2.471499, 4.283423, 8.036736], [-2.466605, 5.707546, 10.040511], [-3.683439, 6.388766, 0.004883], [-3.679624, 7.835866, 2.051565], [-3.70758, 6.417801, 4.032669], [-3.706585, 7.851431, 6.030233], [-3.70758, 6.417801, 8.027797], [-3.679624, 7.835866, 10.008901], [2.514094, 0.002231, 0.004883], [2.465932, 1.427058, 2.006088], [2.476878, 0.00862, 4.032669], [2.47535, 1.432495, 6.030233], [2.476878, 0.00862, 8.027797], [2.465932, 1.427058, 10.054378], [1.256077, 2.18118, 0.004883], [1.237613, 3.5756, 2.019955], [1.243002, 2.145756, 4.032669], [1.23616, 3.572977, 6.030233], [1.243002, 2.145756, 8.027797], [1.237613, 3.5756, 10.040511], [0.000944, 4.285735, 0.004883], [0.000944, 5.710888, 2.014284], [0.000944, 4.284179, 4.023583], [0.000944, 5.710888, 6.030233], [0.000944, 4.284179, 8.036883], [0.000944, 5.710888, 10.046182], [-1.233275, 6.423465, 0.004883], [-1.229935, 7.84952, 2.019955], [-1.234622, 6.424243, 4.023583], [-1.232934, 7.849573, 6.030233], [-1.234622, 6.424243, 8.036883], [-1.229935, 7.84952, 10.040511], [4.943344, 0.000503, 0.004883], [4.943344, 1.429056, 2.011462], [4.943344, 0.005332, 4.023731], [4.943344, 1.431803, 6.030233], [4.943344, 0.005332, 8.036736], [4.943344, 1.429056, 10.049004], [3.710282, 2.145484, 0.004883], [3.706368, 3.571561, 2.011462], [3.708512, 2.144462, 4.017606], [3.708747, 3.570187, 6.030233], [3.708512, 2.144462, 8.04286], [3.706368, 3.571561, 10.049004], [2.469206, 4.285837, 0.004883], [2.468493, 5.707546, 2.019955], [2.473387, 4.283423, 4.023731], [2.470038, 5.710116, 6.030233], [2.473387, 4.283423, 8.036736], [2.468493, 5.707546, 10.040511], [1.235163, 6.423465, 0.004883], [1.231824, 7.84952, 2.019955], [1.23651, 6.424243, 4.023583], [1.234822, 7.849573, 6.030233], [1.23651, 6.424243, 8.036883], [1.231824, 7.84952, 10.040511], [7.372594, 0.002231, 0.004883], [7.420757, 1.427058, 2.006088], [7.40981, 0.00862, 4.032669], [7.411338, 1.432495, 6.030233], [7.40981, 0.00862, 8.027797], [7.420757, 1.427058, 10.054378], [6.176406, 2.145484, 0.004883], [6.18032, 3.571561, 2.011462], [6.178176, 2.144462, 4.017606], [6.177941, 3.570187, 6.030233], [6.178176, 2.144462, 8.04286], [6.18032, 3.571561, 10.049004], [4.943344, 4.281209, 0.004883], [4.943344, 5.718062, 2.006088], [4.943344, 4.283254, 4.017606], [4.943344, 5.707187, 6.030233], [4.943344, 4.283254, 8.04286], [4.943344, 5.718062, 10.054378], [3.685327, 6.388766, 0.004883], [3.681513, 7.835866, 2.051565], [3.709468, 6.417801, 4.032669], [3.708473, 7.851431, 6.030233], [3.709468, 6.417801, 8.027797], [3.681513, 7.835866, 10.008901]]}, "relaxed_by_dft_angstrom": {"symbols": ["W", "Co", "Co", "Co", "Co", "Co", "Co", "Co", "Co", "Co", "Co", "Co", "Co", "Co", "Co", "Co", "Co", "Co", "Co", "Co", "Co", "Co", "Co", "Co", "Co", "Co", "Co", "Co", "Co", "Co", "Co", "Co", "Co", "Co", "Co", "Co", "Co", "Co", "Co", "Co", "Co", "Co", "Co", "Co", "Co", "Co", "Co", "Co", "Co", "Co", "Co", "Co", "Co", "Co", "Co", "Co", "Co", "Co", "Co", "Co", "Co", "Co", "Co", "Co", "Co", "Co", "Co", "Co", "Co", "Co", "Co", "Co", "Co", "Co", "Co", "Co", "Co", "Co", "Co", "Co", "Co", "Co", "Co", "Co", "Co", "Co", "Co", "Co", "Co", "Co", "Co", "Co", "Co", "Co", "Co", "Co"], "cell": [[9.8848, 0.0, 0.0], [-4.9424, 8.560488, 0.0], [0.0, 0.0, 12.0507]], "positions": [[0.000944, 0.003896, 0.004883], [0.000944, 1.462526, 2.06161], [0.000944, 0.003896, 4.01095], [0.000944, 1.432386, 6.030233], [0.000944, 0.003896, 8.049516], [0.000944, 1.462526, 9.998856], [-1.254722, 2.191666, 0.004883], [-1.236928, 3.578389, 2.018697], [-1.242615, 2.147239, 4.037075], [-1.232428, 3.573595, 6.030233], [-1.242615, 2.147239, 8.023391], [-1.236928, 3.578389, 10.041769], [-2.467576, 4.285688, 0.004883], [-2.464791, 5.70511, 2.018697], [-2.471692, 4.283312, 4.028419], [-2.466692, 5.711404, 6.030233], [-2.471692, 4.283312, 8.032048], [-2.464791, 5.70511, 10.041769], [-3.674625, 6.383061, 0.004883], [-3.678246, 7.83507, 2.06161], [-3.707047, 6.415759, 4.037075], [-3.704348, 7.85014, 6.030233], [-3.707047, 6.415759, 8.023391], [-3.678246, 7.83507, 9.998856], [2.523441, -0.00255, 0.004883], [2.460243, 1.423774, 1.996344], [2.478913, 0.009179, 4.037075], [2.47616, 1.432963, 6.030233], [2.478913, 0.009179, 8.023391], [2.460243, 1.423774, 10.064122], [1.25661, 2.191666, 0.004883], [1.238816, 3.578389, 2.018697], [1.244503, 2.147239, 4.037075], [1.234316, 3.573595, 6.030233], [1.244503, 2.147239, 8.023391], [1.238816, 3.578389, 10.041769], [0.000944, 4.294766, 0.004883], [0.000944, 5.710888, 2.022512], [0.000944, 4.282231, 4.024647], [0.000944, 5.710888, 6.030233], [0.000944, 4.282231, 8.035819], [0.000944, 5.710888, 10.037954], [-1.225454, 6.41895, 0.004883], [-1.226919, 7.849167, 2.018697], [-1.23631, 6.425217, 4.024647], [-1.23332, 7.847667, 6.030233], [-1.23631, 6.425217, 8.035819], [-1.226919, 7.849167, 10.041769], [4.943344, 0.000802, 0.004883], [4.943344, 1.429281, 2.015536], [4.943344, 0.005554, 4.028419], [4.943344, 1.43219, 6.030233], [4.943344, 0.005554, 8.032048], [4.943344, 1.429281, 10.04493], [3.713443, 2.147309, 0.004883], [3.706563, 3.571448, 2.015536], [3.709337, 2.144938, 4.012783], [3.709082, 3.569994, 6.030233], [3.709337, 2.144938, 8.047683], [3.706563, 3.571448, 10.04493], [2.469464, 4.285688, 0.004883], [2.466679, 5.70511, 2.018697], [2.47358, 4.283312, 4.028419], [2.46858, 5.711404, 6.030233], [2.47358, 4.283312, 8.032048], [2.466679, 5.70511, 10.041769], [1.227342, 6.41895, 0.004883], [1.228807, 7.849167, 2.018697], [1.238198, 6.425217, 4.024647], [1.235208, 7.847667, 6.030233], [1.238198, 6.425217, 8.035819], [1.228807, 7.849167, 10.041769], [7.363247, -0.00255, 0.004883], [7.426445, 1.423774, 1.996344], [7.407775, 0.009179, 4.037075], [7.410528, 1.432963, 6.030233], [7.407775, 0.009179, 8.023391], [7.426445, 1.423774, 10.064122], [6.173245, 2.147309, 0.004883], [6.180125, 3.571448, 2.015536], [6.177351, 2.144938, 4.012783], [6.177606, 3.569994, 6.030233], [6.177351, 2.144938, 8.047683], [6.180125, 3.571448, 10.04493], [4.943344, 4.27756, 0.004883], [4.943344, 5.72463, 1.996344], [4.943344, 4.282301, 4.012783], [4.943344, 5.706251, 6.030233], [4.943344, 4.282301, 8.047683], [4.943344, 5.72463, 10.064122], [3.676513, 6.383061, 0.004883], [3.680134, 7.83507, 2.06161], [3.708935, 6.415759, 4.037075], [3.706236, 7.85014, 6.030233], [3.708935, 6.415759, 8.023391], [3.680134, 7.83507, 9.998856]]}}, {"cell": "clean (11-22) twin boundary", "dft_version": "0.2.0", "k_mesh": [5, 5, 2], "energy_eV": -410519.5424346271, "stress_GPa": [[1.3604, -0.0, -0.0], [-0.0, 0.4799, -0.1752], [-0.0, -0.1752, 0.0908]], "total_site_moment_bohr_magnetons": 152.52, "start_made_by": "relaxation in the learned potential PET-OMat", "start_angstrom": {"symbols": ["Co", "Co", "Co", "Co", "Co", "Co", "Co", "Co", "Co", "Co", "Co", "Co", "Co", "Co", "Co", "Co", "Co", "Co", "Co", "Co", "Co", "Co", "Co", "Co", "Co", "Co", "Co", "Co", "Co", "Co", "Co", "Co", "Co", "Co", "Co", "Co", "Co", "Co", "Co", "Co", "Co", "Co", "Co", "Co", "Co", "Co", "Co", "Co", "Co", "Co", "Co", "Co", "Co", "Co", "Co", "Co", "Co", "Co", "Co", "Co", "Co", "Co", "Co", "Co", "Co", "Co", "Co", "Co", "Co", "Co", "Co", "Co", "Co", "Co", "Co", "Co", "Co", "Co", "Co", "Co"], "cell": [[4.280244, 4.716176, -0.0], [-4.280244, 4.716176, -0.0], [0.0, 0.786029, 21.322806]], "positions": [[0.723944, 2.575243, 16.57412], [1.429356, 4.933331, 16.57412], [-1.423323, 6.639956, 17.659697], [-0.703622, 8.998044, 17.659697], [-3.556902, 5.983425, 18.693677], [1.429957, 3.625337, 18.693677], [2.86173, 5.321001, 19.757704], [-0.70843, 7.679089, 19.757704], [0.722395, 4.665199, 20.803039], [-2.849339, 7.023287, 20.803039], [2.862517, 3.218918, 0.538792], [-0.709217, 5.577006, 0.538792], [0.721608, 2.563116, 1.584127], [-2.848552, 4.921204, 1.584127], [-1.41678, 6.616868, 2.648154], [3.570079, 4.25878, 2.648154], [0.716799, 1.244161, 3.682134], [1.4365, 3.602249, 3.682134], [-1.416178, 5.308874, 4.767712], [-0.710766, 7.666962, 4.767712], [3.580911, 5.60091, 15.579038], [-1.427612, 7.958998, 15.579038], [0.703545, 3.863299, 14.423604], [-2.830489, 6.221387, 14.423604], [-1.425213, 7.945922, 13.262714], [-0.701731, 5.587834, 13.262714], [0.724181, 2.568097, 12.275909], [1.429119, 4.926185, 12.275909], [-1.421159, 6.626844, 11.177672], [-0.705785, 8.984932, 11.177672], [0.718963, 1.257273, 10.164159], [1.434337, 3.615361, 10.164159], [-1.415941, 5.31602, 9.065922], [-0.711003, 7.674108, 9.065922], [0.714909, 4.65437, 8.079118], [1.438391, 2.296283, 8.079118], [2.843667, 4.020818, 6.918227], [-0.690367, 6.378906, 6.918227], [1.440789, 2.283207, 5.762793], [-3.567734, 4.641295, 5.762793], [0.723944, 7.291419, 16.57412], [-2.850888, 4.933331, 16.57412], [2.856921, 6.639956, 17.659697], [-0.703622, 4.281868, 17.659697], [0.723342, 5.983425, 18.693677], [1.429957, 8.341513, 18.693677], [-1.418514, 5.321001, 19.757704], [-0.70843, 2.962913, 19.757704], [0.722395, 9.381375, 20.803039], [1.430905, 7.023287, 20.803039], [-1.417727, 3.218918, 0.538792], [-0.709217, 0.86083, 0.538792], [0.721608, 7.279292, 1.584127], [1.431692, 4.921204, 1.584127], [-1.41678, 1.900692, 2.648154], [-0.710165, 4.25878, 2.648154], [0.716799, 5.960337, 3.682134], [-2.843743, 3.602249, 3.682134], [2.864065, 5.308874, 4.767712], [-0.710766, 2.950786, 4.767712], [-0.699333, 5.60091, 15.579038], [-1.427612, 3.242822, 15.579038], [0.703545, 8.579475, 14.423604], [1.449755, 6.221387, 14.423604], [-1.425213, 3.229747, 13.262714], [3.578513, 5.587834, 13.262714], [0.724181, 7.284273, 12.275909], [-2.851125, 4.926185, 12.275909], [2.859085, 6.626844, 11.177672], [-0.705785, 4.268756, 11.177672], [0.718963, 5.973449, 10.164159], [-2.845907, 3.615361, 10.164159], [2.864303, 5.31602, 9.065922], [-0.711003, 2.957932, 9.065922], [-3.565335, 4.65437, 8.079118], [1.438391, 7.012458, 8.079118], [-1.436577, 4.020818, 6.918227], [-0.690367, 1.66273, 6.918227], [1.440789, 6.999383, 5.762793], [0.71251, 4.641295, 5.762793]]}, "relaxed_by_dft_angstrom": {"symbols": ["Co", "Co", "Co", "Co", "Co", "Co", "Co", "Co", "Co", "Co", "Co", "Co", "Co", "Co", "Co", "Co", "Co", "Co", "Co", "Co", "Co", "Co", "Co", "Co", "Co", "Co", "Co", "Co", "Co", "Co", "Co", "Co", "Co", "Co", "Co", "Co", "Co", "Co", "Co", "Co", "Co", "Co", "Co", "Co", "Co", "Co", "Co", "Co", "Co", "Co", "Co", "Co", "Co", "Co", "Co", "Co", "Co", "Co", "Co", "Co", "Co", "Co", "Co", "Co", "Co", "Co", "Co", "Co", "Co", "Co", "Co", "Co", "Co", "Co", "Co", "Co", "Co", "Co", "Co", "Co"], "cell": [[4.280244, 4.716176, 0.0], [-4.280244, 4.716176, 0.0], [0.0, 0.786029, 21.322806]], "positions": [[0.732962, 2.529974, 16.562484], [1.420337, 4.888062, 16.562484], [-1.426936, 6.599823, 17.658093], [-0.700009, 8.957911, 17.658093], [-3.56011, 5.962594, 18.68955], [1.433165, 3.604506, 18.68955], [2.861705, 5.31477, 19.758347], [-0.708406, 7.672858, 19.758347], [0.724321, 4.660887, 20.80102], [-2.851266, 7.018975, 20.80102], [2.864443, 3.22323, 0.540811], [-0.711144, 5.581318, 0.540811], [0.721583, 2.569347, 1.583484], [-2.848528, 4.927435, 1.583484], [-1.419988, 6.637699, 2.652281], [3.573287, 4.279611, 2.652281], [0.713186, 1.284294, 3.683738], [1.440113, 3.642382, 3.683738], [-1.40716, 5.354143, 4.779347], [-0.719785, 7.712231, 4.779347], [3.563577, 5.572901, 15.574572], [-1.410278, 7.930989, 15.574572], [0.697778, 3.814383, 14.421093], [-2.824722, 6.172471, 14.421093], [-1.410593, 7.943969, 13.262418], [-0.716351, 5.585881, 13.262418], [0.733114, 2.537089, 12.284213], [1.420186, 4.895177, 12.284213], [-1.429402, 6.611504, 11.176826], [-0.697543, 8.969592, 11.176826], [0.71072, 1.272613, 10.165005], [1.442579, 3.630701, 10.165005], [-1.407008, 5.347028, 9.057618], [-0.719936, 7.705116, 9.057618], [0.729529, 4.656324, 8.079413], [1.423771, 2.298236, 8.079413], [2.8379, 4.069734, 6.920738], [-0.6846, 6.427822, 6.920738], [1.423455, 2.311216, 5.76726], [-3.5504, 4.669304, 5.76726], [0.732962, 7.24615, 16.562484], [-2.859907, 4.888062, 16.562484], [2.853308, 6.599823, 17.658093], [-0.700009, 4.241735, 17.658093], [0.720134, 5.962594, 18.68955], [1.433165, 8.320682, 18.68955], [-1.418539, 5.31477, 19.758347], [-0.708406, 2.956682, 19.758347], [0.724321, 9.377063, 20.80102], [1.428978, 7.018975, 20.80102], [-1.415801, 3.22323, 0.540811], [-0.711144, 0.865142, 0.540811], [0.721583, 7.285523, 1.583484], [1.431716, 4.927435, 1.583484], [-1.419988, 1.921523, 2.652281], [-0.706957, 4.279611, 2.652281], [0.713186, 6.00047, 3.683738], [-2.840131, 3.642382, 3.683738], [2.873084, 5.354143, 4.779347], [-0.719785, 2.996055, 4.779347], [-0.716667, 5.572901, 15.574572], [-1.410278, 3.214813, 15.574572], [0.697778, 8.530559, 14.421093], [1.455522, 6.172471, 14.421093], [-1.410593, 3.227793, 13.262418], [3.563893, 5.585881, 13.262418], [0.733114, 7.253265, 12.284213], [-2.860058, 4.895177, 12.284213], [2.850842, 6.611504, 11.176826], [-0.697543, 4.253416, 11.176826], [0.71072, 5.988789, 10.165005], [-2.837665, 3.630701, 10.165005], [2.873236, 5.347028, 9.057618], [-0.719936, 2.98894, 9.057618], [-3.550715, 4.656324, 8.079413], [1.423771, 7.014412, 8.079413], [-1.442344, 4.069734, 6.920738], [-0.6846, 1.711646, 6.920738], [1.423455, 7.027392, 5.76726], [0.729844, 4.669304, 5.76726]]}}, {"cell": "(11-22) twin boundary with one W", "site": "in place of one Co, 0.0 Å from site 3, with like sites only 2.48 Å apart, 12 neighbours at 2.52–2.60 Å and the next at 3.42, -0.4 µB", "energy_from_the_grain_eV": -0.147, "dft_version": "0.2.0", "k_mesh": [5, 5, 2], "energy_eV": -415784.3233094934, "stress_GPa": [[0.1229, -0.318, -0.009], [-0.318, -0.5636, -0.0279], [-0.009, -0.0279, -0.8866]], "total_site_moment_bohr_magnetons": 148.14, "start_made_by": "relaxation in the learned potential PET-OMat", "start_angstrom": {"symbols": ["Co", "Co", "Co", "Co", "Co", "Co", "Co", "Co", "Co", "Co", "Co", "Co", "Co", "Co", "Co", "Co", "Co", "Co", "Co", "Co", "Co", "Co", "Co", "Co", "Co", "Co", "Co", "Co", "Co", "Co", "Co", "Co", "Co", "Co", "Co", "Co", "Co", "Co", "Co", "Co", "Co", "Co", "Co", "Co", "Co", "Co", "Co", "Co", "Co", "Co", "Co", "Co", "Co", "Co", "Co", "Co", "Co", "Co", "Co", "Co", "Co", "Co", "Co", "W", "Co", "Co", "Co", "Co", "Co", "Co", "Co", "Co", "Co", "Co", "Co", "Co", "Co", "Co", "Co", "Co"], "cell": [[4.280244, 4.716176, 0.0], [-4.280244, 4.716176, 0.0], [0.0, 0.786029, 21.322806]], "positions": [[0.751037, 2.527543, 16.583765], [1.421063, 4.870282, 16.605924], [-1.421749, 6.602186, 17.676583], [-0.701836, 8.962885, 17.678348], [-3.559374, 5.961797, 18.707505], [1.436465, 3.598616, 18.715685], [2.862727, 5.315405, 19.773302], [-0.702722, 7.67426, 19.774525], [0.724637, 4.660155, 20.816371], [-2.848196, 7.018121, 20.816855], [2.865715, 3.224043, 0.55161], [-0.708628, 5.58201, 0.552542], [0.722858, 2.569354, 1.593416], [-2.845584, 4.927255, 1.594035], [-1.418848, 6.637865, 2.65976], [3.575704, 4.279941, 2.659028], [0.714123, 1.283963, 3.689243], [1.443134, 3.642513, 3.687927], [-1.405712, 5.354689, 4.782544], [-0.717101, 7.713378, 4.781861], [3.605427, 5.57014, 15.600612], [-1.398536, 7.945766, 15.5791], [0.657475, 3.763271, 14.426233], [-2.807801, 6.17168, 14.425342], [-1.398506, 7.965653, 13.268355], [-0.749868, 5.589967, 13.249321], [0.751698, 2.540341, 12.273563], [1.422337, 4.881917, 12.250489], [-1.424251, 6.620105, 11.168287], [-0.698568, 8.980032, 11.16638], [0.711928, 1.277315, 10.158473], [1.446176, 3.62998, 10.147215], [-1.403402, 5.354987, 9.053052], [-0.713892, 7.712099, 9.051811], [0.730108, 4.66041, 8.074167], [1.427015, 2.300274, 8.073991], [2.83881, 4.07305, 6.920504], [-0.681645, 6.43085, 6.918386], [1.426253, 2.311402, 5.76611], [-3.548695, 4.667912, 5.76759], [0.720206, 7.256962, 16.601472], [-2.850355, 4.876461, 16.589842], [2.85379, 6.600506, 17.659927], [-0.691988, 4.244466, 17.685556], [0.725364, 5.964091, 18.709838], [1.439133, 8.322172, 18.714175], [-1.416066, 5.317372, 19.773532], [-0.707292, 2.9542, 19.772745], [0.726006, 9.377756, 20.816029], [1.431894, 7.018394, 20.816508], [-1.414613, 3.223073, 0.552264], [-0.708096, 0.865892, 0.552502], [0.722543, 7.285592, 1.593285], [1.434581, 4.9276, 1.592745], [-1.418874, 1.921443, 2.659724], [-0.704326, 4.27993, 2.65913], [0.714085, 5.999974, 3.68834], [-2.837292, 3.642806, 3.687914], [2.875017, 5.354118, 4.78252], [-0.71725, 2.997544, 4.781602], [-0.751417, 5.56995, 15.596585], [-1.383082, 3.230461, 15.604959], [0.721311, 8.574239, 14.42604], [1.469702, 6.154214, 14.426604], [-1.384226, 3.250826, 13.241333], [3.606686, 5.590083, 13.245642], [0.720187, 7.269224, 12.254586], [-2.850185, 4.888321, 12.266616], [2.851449, 6.618159, 11.18572], [-0.688424, 4.261834, 11.158917], [0.71725, 5.995892, 10.154437], [-2.830865, 3.637178, 10.149208], [2.874687, 5.353206, 9.053465], [-0.718911, 2.991493, 9.053018], [-3.548691, 4.663172, 8.07521], [1.425588, 7.018459, 8.072356], [-1.441268, 4.072211, 6.919964], [-0.681077, 1.714492, 6.918618], [1.426822, 7.026377, 5.76521], [0.731262, 4.668733, 5.767062]]}, "relaxed_by_dft_angstrom": {"symbols": ["Co", "Co", "Co", "Co", "Co", "Co", "Co", "Co", "Co", "Co", "Co", "Co", "Co", "Co", "Co", "Co", "Co", "Co", "Co", "Co", "Co", "Co", "Co", "Co", "Co", "Co", "Co", "Co", "Co", "Co", "Co", "Co", "Co", "Co", "Co", "Co", "Co", "Co", "Co", "Co", "Co", "Co", "Co", "Co", "Co", "Co", "Co", "Co", "Co", "Co", "Co", "Co", "Co", "Co", "Co", "Co", "Co", "Co", "Co", "Co", "Co", "Co", "Co", "W", "Co", "Co", "Co", "Co", "Co", "Co", "Co", "Co", "Co", "Co", "Co", "Co", "Co", "Co", "Co", "Co"], "cell": [[4.280244, 4.716176, 0.0], [-4.280244, 4.716176, 0.0], [0.0, 0.786029, 21.322806]], "positions": [[0.757045, 2.523425, 16.587681], [1.420243, 4.863922, 16.618594], [-1.418362, 6.587934, 17.677908], [-0.702995, 8.955245, 17.687127], [-3.557238, 5.959268, 18.70845], [1.438652, 3.597311, 18.722956], [2.862423, 5.313029, 19.780465], [-0.704193, 7.667251, 19.778197], [0.722376, 4.655643, 20.816072], [-2.847721, 7.011449, 20.820438], [2.862769, 3.223904, 0.554603], [-0.708128, 5.584102, 0.557136], [0.721008, 2.571825, 1.59299], [-2.84536, 4.930021, 1.592418], [-1.422672, 6.639788, 2.660036], [3.576946, 4.28094, 2.658706], [0.712035, 1.29214, 3.689039], [1.442719, 3.651854, 3.689174], [-1.406617, 5.362809, 4.782119], [-0.718362, 7.722211, 4.781564], [3.61818, 5.563103, 15.607357], [-1.389528, 7.950734, 15.585464], [0.663704, 3.765057, 14.428386], [-2.809796, 6.179553, 14.428118], [-1.392315, 7.984582, 13.261619], [-0.758115, 5.590401, 13.246588], [0.757782, 2.543148, 12.271308], [1.418056, 4.884254, 12.239193], [-1.42211, 6.607861, 11.165714], [-0.699914, 8.974663, 11.157529], [0.71354, 1.279744, 10.157655], [1.448258, 3.633658, 10.139698], [-1.402803, 5.351708, 9.043137], [-0.719929, 7.707839, 9.045005], [0.728639, 4.650679, 8.075884], [1.425061, 2.288698, 8.071342], [2.83635, 4.081466, 6.914743], [-0.681878, 6.441029, 6.913096], [1.424601, 2.321025, 5.762029], [-3.550922, 4.677874, 5.765743], [0.721882, 7.260752, 16.612163], [-2.848381, 4.865052, 16.589501], [2.851022, 6.588874, 17.659979], [-0.692436, 4.232246, 17.692942], [0.722981, 5.960365, 18.71528], [1.441476, 8.318146, 18.72178], [-1.416882, 5.312091, 19.780362], [-0.704568, 2.943702, 19.775494], [0.722459, 9.374113, 20.817658], [1.432135, 7.016345, 20.820883], [-1.417145, 3.223362, 0.5534], [-0.70841, 0.866658, 0.557744], [0.71969, 7.288875, 1.593888], [1.434202, 4.928811, 1.593081], [-1.422931, 1.923339, 2.658642], [-0.702989, 4.279953, 2.658446], [0.711406, 6.008343, 3.688348], [-2.837441, 3.652424, 3.688346], [2.874199, 5.363757, 4.781129], [-0.717911, 3.006592, 4.782263], [-0.758382, 5.558574, 15.598279], [-1.37972, 3.219587, 15.607804], [0.733121, 8.599868, 14.42717], [1.462328, 6.154915, 14.429457], [-1.380932, 3.248243, 13.242654], [3.619482, 5.591988, 13.23978], [0.720888, 7.278815, 12.248888], [-2.849145, 4.882115, 12.270201], [2.847112, 6.607432, 11.185954], [-0.689269, 4.249951, 11.153603], [0.712683, 5.997127, 10.1487], [-2.830173, 3.636446, 10.144397], [2.875464, 5.353741, 9.043904], [-0.717889, 2.984357, 9.04855], [-3.551711, 4.653442, 8.077369], [1.4247, 7.011073, 8.069367], [-1.443669, 4.080822, 6.915972], [-0.682425, 1.722213, 6.913491], [1.425735, 7.037171, 5.758137], [0.731056, 4.679459, 5.764723]]}}, {"cell": "(11-22) twin boundary with one W", "site": "in place of one Co, 0.1 Å from site 1, with like sites only 2.31 Å apart, 11 neighbours at 2.38–2.60 Å and the next at 3.24, -0.4 µB", "energy_from_the_grain_eV": 0.015, "dft_version": "0.2.0", "k_mesh": [5, 5, 2], "energy_eV": -415784.1574985366, "stress_GPa": [[0.2096, 0.0136, 0.1255], [0.0136, -0.5069, -0.1321], [0.1255, -0.1321, -1.0913]], "total_site_moment_bohr_magnetons": 147.9, "start_made_by": "relaxation in the learned potential PET-OMat", "start_angstrom": {"symbols": ["Co", "Co", "Co", "Co", "Co", "Co", "Co", "Co", "Co", "Co", "Co", "Co", "Co", "Co", "Co", "Co", "Co", "Co", "Co", "Co", "Co", "Co", "Co", "Co", "Co", "Co", "Co", "Co", "Co", "Co", "Co", "Co", "Co", "Co", "Co", "Co", "Co", "Co", "Co", "Co", "Co", "Co", "Co", "Co", "Co", "Co", "Co", "Co", "Co", "Co", "Co", "Co", "Co", "Co", "Co", "Co", "Co", "Co", "Co", "Co", "Co", "Co", "Co", "Co", "Co", "Co", "Co", "Co", "Co", "Co", "Co", "Co", "Co", "Co", "Co", "Co", "Co", "Co", "Co", "W"], "cell": [[4.280244, 4.716176, 0.0], [-4.280244, 4.716176, 0.0], [0.0, 0.786029, 21.322806]], "positions": [[0.737876, 2.530619, 16.568335], [1.426657, 4.88992, 16.566977], [-1.419869, 6.59905, 17.662122], [-0.691881, 8.957872, 17.660073], [-3.551636, 5.961862, 18.688972], [1.443161, 3.604753, 18.688367], [2.872341, 5.31284, 19.756902], [-0.696453, 7.671653, 19.756028], [0.737191, 4.659945, 20.796001], [-2.83741, 7.017346, 20.793611], [2.876757, 3.219836, 0.534547], [-0.69451, 5.578996, 0.533889], [0.733903, 2.564761, 1.566985], [-2.830166, 4.925674, 1.571122], [-1.398518, 6.628927, 2.640894], [3.589679, 4.273182, 2.64042], [0.729707, 1.289985, 3.663785], [1.46695, 3.626858, 3.653158], [-1.409248, 5.338961, 4.755884], [-0.715847, 7.698847, 4.782178], [3.566828, 5.574016, 15.583588], [-1.407163, 7.929736, 15.582749], [0.697772, 3.818706, 14.433607], [-2.824008, 6.175506, 14.431113], [-1.415588, 7.952402, 13.274718], [-0.718384, 5.592446, 13.273813], [0.724036, 2.542591, 12.305614], [1.414905, 4.902706, 12.302229], [-1.436538, 6.617372, 11.200273], [-0.701798, 8.981662, 11.192826], [0.697289, 1.286984, 10.178044], [1.442812, 3.625145, 10.207838], [-1.435304, 5.369851, 9.078654], [-0.728904, 7.712829, 9.084692], [0.690662, 4.652693, 8.203306], [1.394236, 2.343064, 8.074392], [2.885699, 4.046696, 6.946901], [-0.706943, 6.431963, 6.9536], [1.449744, 2.243596, 5.763925], [-3.552016, 4.665661, 5.763119], [0.737699, 7.246943, 16.568413], [-2.853351, 4.889389, 16.566786], [2.860052, 6.599275, 17.662747], [-0.692023, 4.241748, 17.659695], [0.72835, 5.961705, 18.690161], [1.443034, 8.320767, 18.688719], [-1.407929, 5.312479, 19.756672], [-0.695844, 2.956157, 19.755794], [0.735641, 9.376321, 20.79441], [1.443512, 7.018743, 20.79408], [-1.400942, 3.222978, 0.534194], [-0.696611, 0.862251, 0.534305], [0.737538, 7.285987, 1.568833], [1.447107, 4.925851, 1.572511], [-1.406449, 1.918207, 2.636635], [-0.685506, 4.277303, 2.650961], [0.731348, 6.014748, 3.658682], [-2.831031, 3.648711, 3.662148], [2.923363, 5.360214, 4.754379], [-0.713631, 2.980289, 4.76209], [-0.713153, 5.573673, 15.582103], [-1.407268, 3.213127, 15.582572], [0.697821, 8.536544, 14.432504], [1.454797, 6.177991, 14.431024], [-1.414748, 3.238894, 13.273848], [3.560685, 5.592742, 13.277197], [0.727587, 7.266798, 12.302409], [-2.863996, 4.902978, 12.293352], [2.84112, 6.62103, 11.196586], [-0.704125, 4.260085, 11.185087], [0.704513, 6.012006, 10.198494], [-2.851492, 3.640201, 10.168992], [2.857229, 5.351687, 9.071255], [-0.755767, 2.980394, 9.078537], [-3.558121, 4.68521, 8.090476], [1.390526, 7.001022, 8.062013], [-1.477183, 4.071648, 6.961752], [-0.701995, 1.716621, 6.913253], [1.447225, 7.079999, 5.738967], [0.779037, 4.672053, 5.837134]]}, "relaxed_by_dft_angstrom": {"symbols": ["Co", "Co", "Co", "Co", "Co", "Co", "Co", "Co", "Co", "Co", "Co", "Co", "Co", "Co", "Co", "Co", "Co", "Co", "Co", "Co", "Co", "Co", "Co", "Co", "Co", "Co", "Co", "Co", "Co", "Co", "Co", "Co", "Co", "Co", "Co", "Co", "Co", "Co", "Co", "Co", "Co", "Co", "Co", "Co", "Co", "Co", "Co", "Co", "Co", "Co", "Co", "Co", "Co", "Co", "Co", "Co", "Co", "Co", "Co", "Co", "Co", "Co", "Co", "Co", "Co", "Co", "Co", "Co", "Co", "Co", "Co", "Co", "Co", "Co", "Co", "Co", "Co", "Co", "Co", "W"], "cell": [[4.280244, 4.716176, 0.0], [-4.280244, 4.716176, 0.0], [0.0, 0.786029, 21.322806]], "positions": [[0.740828, 2.520106, 16.567637], [1.429387, 4.879703, 16.565256], [-1.420108, 6.59163, 17.6606], [-0.689151, 8.948787, 17.658503], [-3.553278, 5.959402, 18.689227], [1.446946, 3.603565, 18.687723], [2.871464, 5.309737, 19.753671], [-0.693577, 7.67063, 19.754755], [0.736584, 4.659049, 20.791765], [-2.835187, 7.016315, 20.789651], [2.876087, 3.225622, 0.531487], [-0.695307, 5.582554, 0.525984], [0.733979, 2.568482, 1.557229], [-2.831911, 4.931549, 1.565797], [-1.396014, 6.634328, 2.632571], [3.585073, 4.28282, 2.637603], [0.730623, 1.291575, 3.653108], [1.457705, 3.622851, 3.644585], [-1.412796, 5.328032, 4.74154], [-0.732357, 7.697166, 4.783653], [3.569773, 5.563836, 15.590282], [-1.403639, 7.918708, 15.584367], [0.698944, 3.808655, 14.439446], [-2.81737, 6.16594, 14.433551], [-1.414824, 7.969782, 13.273016], [-0.715444, 5.601436, 13.277357], [0.725743, 2.544568, 12.312471], [1.413532, 4.906583, 12.306769], [-1.433421, 6.614274, 11.213093], [-0.695888, 8.98843, 11.197627], [0.695043, 1.303039, 10.177866], [1.452427, 3.623988, 10.215763], [-1.443206, 5.386822, 9.086331], [-0.721389, 7.708919, 9.101468], [0.674651, 4.658163, 8.229883], [1.386642, 2.371383, 8.06593], [2.905976, 4.026989, 6.970093], [-0.721857, 6.420547, 6.949195], [1.444864, 2.219247, 5.753116], [-3.557077, 4.667479, 5.769529], [0.7403, 7.237669, 16.5665], [-2.85168, 4.879445, 16.56588], [2.859378, 6.592964, 17.661485], [-0.688046, 4.232741, 17.658285], [0.727555, 5.960612, 18.688501], [1.445883, 8.319844, 18.688961], [-1.408385, 5.309769, 19.752408], [-0.693505, 2.955802, 19.755251], [0.734677, 9.37745, 20.790658], [1.445741, 7.018113, 20.791951], [-1.404274, 3.229152, 0.530412], [-0.695713, 0.865638, 0.528467], [0.735857, 7.286541, 1.562579], [1.445402, 4.934589, 1.569759], [-1.407664, 1.927899, 2.626782], [-0.685313, 4.281692, 2.647562], [0.735868, 6.018813, 3.66082], [-2.83772, 3.650187, 3.658955], [2.932269, 5.365341, 4.74809], [-0.710326, 2.978944, 4.755701], [-0.710655, 5.562513, 15.588317], [-1.404628, 3.201656, 15.58468], [0.698937, 8.528899, 14.434984], [1.458458, 6.170241, 14.434071], [-1.413291, 3.256962, 13.272396], [3.5626, 5.60277, 13.282477], [0.729816, 7.27319, 12.311973], [-2.863404, 4.911223, 12.293577], [2.844587, 6.622395, 11.205579], [-0.697507, 4.263837, 11.182448], [0.712741, 6.023826, 10.199433], [-2.850502, 3.646245, 10.174433], [2.857081, 5.350187, 9.068061], [-0.766641, 2.982187, 9.077214], [-3.555959, 4.691711, 8.103647], [1.377777, 7.000217, 8.049213], [-1.484046, 4.069074, 6.962925], [-0.71379, 1.707495, 6.918174], [1.442694, 7.087962, 5.721085], [0.786003, 4.663797, 5.851829]]}}, {"cell": "(11-22) twin boundary with one W", "site": "in place of one Co, 0.0 Å from site 2, with like sites only 2.46 Å apart, 12 neighbours at 2.49–2.58 Å and the next at 3.43, -0.4 µB", "energy_from_the_grain_eV": 0.047, "dft_version": "0.2.0", "k_mesh": [5, 5, 2], "energy_eV": -415784.12337739853, "stress_GPa": [[0.1018, 0.0166, -0.0591], [0.0166, -0.6381, 0.1526], [-0.0591, 0.1526, -1.1993]], "total_site_moment_bohr_magnetons": 148.0, "start_made_by": "relaxation in the learned potential PET-OMat", "start_angstrom": {"symbols": ["Co", "Co", "Co", "Co", "Co", "Co", "Co", "Co", "Co", "Co", "Co", "Co", "Co", "Co", "Co", "Co", "Co", "Co", "Co", "W", "Co", "Co", "Co", "Co", "Co", "Co", "Co", "Co", "Co", "Co", "Co", "Co", "Co", "Co", "Co", "Co", "Co", "Co", "Co", "Co", "Co", "Co", "Co", "Co", "Co", "Co", "Co", "Co", "Co", "Co", "Co", "Co", "Co", "Co", "Co", "Co", "Co", "Co", "Co", "Co", "Co", "Co", "Co", "Co", "Co", "Co", "Co", "Co", "Co", "Co", "Co", "Co", "Co", "Co", "Co", "Co", "Co", "Co", "Co", "Co"], "cell": [[4.280244, 4.716176, 0.0], [-4.280244, 4.716176, 0.0], [0.0, 0.786029, 21.322806]], "positions": [[0.73368, 2.533638, 16.565247], [1.422667, 4.892668, 16.564493], [-1.426343, 6.604587, 17.658015], [-0.697479, 8.96381, 17.656108], [-3.559356, 5.967663, 18.688297], [1.436314, 3.609973, 18.685729], [2.862682, 5.32209, 19.751612], [-0.704874, 7.680893, 19.750323], [0.727515, 4.665211, 20.792986], [-2.844717, 7.025758, 20.792702], [2.869554, 3.230362, 0.526958], [-0.700773, 5.586465, 0.519982], [0.725161, 2.576609, 1.571858], [-2.849031, 4.932279, 1.569302], [-1.426757, 6.6335, 2.607821], [3.579573, 4.313108, 2.613694], [0.731334, 1.289141, 3.69085], [1.415795, 3.656754, 3.663091], [-1.409972, 5.324784, 4.78795], [-0.711071, 7.719526, 4.78748], [3.566025, 5.578277, 15.579301], [-1.411374, 7.934541, 15.580018], [0.697656, 3.81169, 14.428845], [-2.824074, 6.169063, 14.428237], [-1.410587, 7.934901, 13.272511], [-0.716213, 5.578286, 13.272734], [0.73351, 2.528396, 12.298058], [1.42094, 4.886947, 12.296937], [-1.42914, 6.601693, 11.191689], [-0.696337, 8.959298, 11.193561], [0.710815, 1.260723, 10.185135], [1.443348, 3.620989, 10.181259], [-1.408109, 5.328999, 9.085193], [-0.720011, 7.696546, 9.080045], [0.730222, 4.637537, 8.094898], [1.42923, 2.279963, 8.108745], [2.82808, 4.086047, 6.967941], [-0.690584, 6.404206, 6.974179], [1.376642, 2.336666, 5.801855], [-3.50305, 4.708587, 5.810486], [0.73327, 7.249895, 16.565444], [-2.857852, 4.892687, 16.564891], [2.854013, 6.605154, 17.65829], [-0.696622, 4.247831, 17.655416], [0.721304, 5.967979, 18.687713], [1.436069, 8.326654, 18.685752], [-1.417333, 5.320206, 19.751659], [-0.704638, 2.965819, 19.75049], [0.725806, 9.383278, 20.79542], [1.432057, 7.030553, 20.793202], [-1.413908, 3.233216, 0.533266], [-0.707292, 0.880563, 0.522236], [0.723553, 7.294974, 1.587919], [1.442094, 4.934804, 1.562493], [-1.402252, 1.939488, 2.64042], [-0.697724, 4.307015, 2.639699], [0.753355, 5.990372, 3.660065], [-2.80497, 3.661409, 3.664378], [2.88334, 5.405527, 4.773726], [-0.70282, 3.013249, 4.775627], [-0.714608, 5.578125, 15.579186], [-1.411684, 3.218654, 15.580873], [0.697197, 8.527272, 14.428833], [1.456643, 6.168907, 14.428375], [-1.410026, 3.217915, 13.274356], [3.564458, 5.577348, 13.27247], [0.732523, 7.244214, 12.297798], [-2.858049, 4.885663, 12.2979], [2.849974, 6.602007, 11.194608], [-0.695948, 4.241828, 11.194749], [0.709519, 5.97494, 10.178886], [-2.836912, 3.615319, 10.18413], [2.873986, 5.342565, 9.084104], [-0.719233, 2.977613, 9.078733], [-3.54907, 4.641802, 8.10692], [1.419312, 7.002111, 8.093849], [-1.42076, 4.057948, 6.940555], [-0.683982, 1.697388, 6.942026], [1.47, 7.031534, 5.795654], [0.749351, 4.706288, 5.766777]]}, "relaxed_by_dft_angstrom": {"symbols": ["Co", "Co", "Co", "Co", "Co", "Co", "Co", "Co", "Co", "Co", "Co", "Co", "Co", "Co", "Co", "Co", "Co", "Co", "Co", "W", "Co", "Co", "Co", "Co", "Co", "Co", "Co", "Co", "Co", "Co", "Co", "Co", "Co", "Co", "Co", "Co", "Co", "Co", "Co", "Co", "Co", "Co", "Co", "Co", "Co", "Co", "Co", "Co", "Co", "Co", "Co", "Co", "Co", "Co", "Co", "Co", "Co", "Co", "Co", "Co", "Co", "Co", "Co", "Co", "Co", "Co", "Co", "Co", "Co", "Co", "Co", "Co", "Co", "Co", "Co", "Co", "Co", "Co", "Co", "Co"], "cell": [[4.280244, 4.716176, 0.0], [-4.280244, 4.716176, 0.0], [0.0, 0.786029, 21.322806]], "positions": [[0.731694, 2.526585, 16.5619], [1.420853, 4.887146, 16.562784], [-1.430107, 6.597607, 17.653676], [-0.697833, 8.958774, 17.654146], [-3.564948, 5.970898, 18.686317], [1.437186, 3.608931, 18.680488], [2.857429, 5.32283, 19.751161], [-0.706533, 7.680442, 19.746123], [0.723413, 4.664735, 20.783006], [-2.846643, 7.030111, 20.790203], [2.866779, 3.238518, 0.522266], [-0.700544, 5.589445, 0.509583], [0.722319, 2.594895, 1.57188], [-2.852213, 4.944526, 1.557565], [-1.425784, 6.631283, 2.594415], [3.571956, 4.334872, 2.599122], [0.741819, 1.293741, 3.689693], [1.406971, 3.665727, 3.650767], [-1.399726, 5.3261, 4.789858], [-0.714418, 7.722811, 4.77098], [3.564981, 5.572474, 15.581635], [-1.413167, 7.930499, 15.583957], [0.695602, 3.802196, 14.431696], [-2.822509, 6.160447, 14.431146], [-1.409709, 7.937251, 13.274247], [-0.714831, 5.580891, 13.272546], [0.73535, 2.525054, 12.304798], [1.42198, 4.883746, 12.305125], [-1.430892, 6.594922, 11.198089], [-0.692065, 8.95212, 11.199343], [0.711516, 1.261815, 10.192745], [1.445749, 3.625596, 10.188012], [-1.405252, 5.32677, 9.089851], [-0.721133, 7.694084, 9.084825], [0.736276, 4.622323, 8.09989], [1.425542, 2.265054, 8.118035], [2.839261, 4.084021, 6.977928], [-0.699827, 6.391747, 6.981463], [1.373602, 2.34295, 5.81965], [-3.502415, 4.719023, 5.814713], [0.731245, 7.242704, 16.563621], [-2.859872, 4.886047, 16.563097], [2.850844, 6.599429, 17.655372], [-0.696752, 4.241278, 17.655299], [0.71586, 5.970982, 18.687117], [1.436399, 8.327149, 18.68112], [-1.423152, 5.320786, 19.74893], [-0.706083, 2.968969, 19.747021], [0.722893, 9.383229, 20.786007], [1.432497, 7.038576, 20.789776], [-1.416054, 3.240414, 0.530354], [-0.708059, 0.882767, 0.511307], [0.719727, 7.312233, 1.591269], [1.439053, 4.947583, 1.546673], [-1.401402, 1.947676, 2.63364], [-0.699909, 4.32502, 2.6398], [0.757612, 5.991435, 3.652242], [-2.79654, 3.665762, 3.66037], [2.893265, 5.415907, 4.773253], [-0.699722, 3.020928, 4.773999], [-0.715431, 5.570811, 15.581713], [-1.412612, 3.214821, 15.583726], [0.69553, 8.517028, 14.432481], [1.459018, 6.160031, 14.430936], [-1.410453, 3.220772, 13.273416], [3.56658, 5.57815, 13.272735], [0.734094, 7.240673, 12.303315], [-2.857127, 4.881759, 12.306514], [2.84889, 6.597168, 11.202965], [-0.691664, 4.237127, 11.199553], [0.708201, 5.977456, 10.183886], [-2.833574, 3.616649, 10.189536], [2.877614, 5.340622, 9.093407], [-0.718302, 2.970776, 9.084682], [-3.54468, 4.627005, 8.115366], [1.417429, 6.988846, 8.098138], [-1.414839, 4.051694, 6.941735], [-0.693604, 1.687647, 6.945791], [1.47758, 7.041863, 5.798296], [0.758804, 4.719555, 5.76093]]}}, {"cell": "clean (10-13) twin boundary", "dft_version": "0.2.0", "k_mesh": [5, 4, 2], "energy_eV": -492624.10364061885, "stress_GPa": [[1.2645, -0.041, 0.0491], [-0.041, -0.2056, 0.6245], [0.0491, 0.6245, -1.3736]], "total_site_moment_bohr_magnetons": 182.85, "start_made_by": "relaxation in the learned potential PET-OMat", "start_angstrom": {"symbols": ["Co", "Co", "Co", "Co", "Co", "Co", "Co", "Co", "Co", "Co", "Co", "Co", "Co", "Co", "Co", "Co", "Co", "Co", "Co", "Co", "Co", "Co", "Co", "Co", "Co", "Co", "Co", "Co", "Co", "Co", "Co", "Co", "Co", "Co", "Co", "Co", "Co", "Co", "Co", "Co", "Co", "Co", "Co", "Co", "Co", "Co", "Co", "Co", "Co", "Co", "Co", "Co", "Co", "Co", "Co", "Co", "Co", "Co", "Co", "Co", "Co", "Co", "Co", "Co", "Co", "Co", "Co", "Co", "Co", "Co", "Co", "Co", "Co", "Co", "Co", "Co", "Co", "Co", "Co", "Co", "Co", "Co", "Co", "Co", "Co", "Co", "Co", "Co", "Co", "Co", "Co", "Co", "Co", "Co", "Co", "Co"], "cell": [[7.4136, -0.0, -0.0], [-1.2356, 7.573413, -0.0], [-1.215007, 3.408036, 18.323157]], "positions": [[-0.071308, 6.622977, 14.481164], [2.400143, 10.134631, 14.23582], [1.165683, 8.470798, 15.61734], [-0.070311, 4.372035, 15.399248], [2.402095, 10.296046, 16.721732], [1.16606, 6.199172, 16.549107], [-0.068477, 4.54036, 17.865821], [-0.068237, 8.03134, 17.679883], [2.383431, 2.960263, 0.669732], [2.383671, 6.451243, 0.483794], [1.149134, 4.792431, 1.800508], [-0.086902, 0.695556, 1.627882], [2.385504, 6.619567, 2.950367], [1.149511, 2.520805, 2.732275], [-0.084949, 0.856972, 4.113794], [2.386501, 4.368625, 3.86845], [3.635179, 8.303129, 13.210129], [1.162331, 4.779273, 13.293184], [-0.075213, 2.949952, 12.064503], [-0.074289, 6.498415, 12.054003], [1.15883, 4.775444, 10.830948], [1.159183, 8.288173, 10.879035], [2.392717, 6.615387, 9.615849], [1.15929, 2.550564, 9.904503], [1.155904, 8.441039, 8.445111], [-0.077523, 4.376215, 8.733765], [1.156011, 2.70343, 7.470579], [1.156364, 6.216159, 7.518666], [2.389483, 4.493188, 6.295611], [2.390407, 8.041651, 6.285111], [1.152863, 6.21233, 5.05643], [1.151215, 2.688474, 5.139485], [2.399892, 6.622977, 14.481164], [4.871343, 10.134631, 14.23582], [3.636883, 8.470798, 15.61734], [2.400889, 4.372035, 15.399248], [4.873295, 10.296046, 16.721732], [3.63726, 6.199172, 16.549107], [2.402723, 4.54036, 17.865821], [2.402963, 8.03134, 17.679883], [4.854631, 2.960263, 0.669732], [4.854871, 6.451243, 0.483794], [3.620334, 4.792431, 1.800508], [2.384298, 0.695556, 1.627882], [4.856704, 6.619567, 2.950367], [3.620711, 2.520805, 2.732275], [2.386251, 0.856972, 4.113794], [4.857701, 4.368625, 3.86845], [-1.307221, 8.303129, 13.210129], [3.633531, 4.779273, 13.293184], [2.395987, 2.949952, 12.064503], [2.396911, 6.498415, 12.054003], [3.63003, 4.775444, 10.830948], [3.630383, 8.288173, 10.879035], [4.863917, 6.615387, 9.615849], [3.63049, 2.550564, 9.904503], [3.627104, 8.441039, 8.445111], [2.393677, 4.376215, 8.733765], [3.627211, 2.70343, 7.470579], [3.627564, 6.216159, 7.518666], [4.860683, 4.493188, 6.295611], [4.861607, 8.041651, 6.285111], [3.624063, 6.21233, 5.05643], [3.622415, 2.688474, 5.139485], [4.871092, 6.622977, 14.481164], [-0.071057, 10.134631, 14.23582], [-1.305517, 8.470798, 15.61734], [4.872089, 4.372035, 15.399248], [-0.069105, 10.296046, 16.721732], [-1.30514, 6.199172, 16.549107], [4.873923, 4.54036, 17.865821], [4.874163, 8.03134, 17.679883], [-0.087769, 2.960263, 0.669732], [-0.087529, 6.451243, 0.483794], [6.091534, 4.792431, 1.800508], [4.855498, 0.695556, 1.627882], [-0.085696, 6.619567, 2.950367], [6.091911, 2.520805, 2.732275], [4.857451, 0.856972, 4.113794], [-0.084699, 4.368625, 3.86845], [1.163979, 8.303129, 13.210129], [6.104731, 4.779273, 13.293184], [4.867187, 2.949952, 12.064503], [4.868111, 6.498415, 12.054003], [6.10123, 4.775444, 10.830948], [-1.312017, 8.288173, 10.879035], [-0.078483, 6.615387, 9.615849], [6.10169, 2.550564, 9.904503], [-1.315296, 8.441039, 8.445111], [4.864877, 4.376215, 8.733765], [6.098411, 2.70343, 7.470579], [6.098764, 6.216159, 7.518666], [-0.081717, 4.493188, 6.295611], [-0.080793, 8.041651, 6.285111], [6.095263, 6.21233, 5.05643], [6.093615, 2.688474, 5.139485]]}, "relaxed_by_dft_angstrom": {"symbols": ["Co", "Co", "Co", "Co", "Co", "Co", "Co", "Co", "Co", "Co", "Co", "Co", "Co", "Co", "Co", "Co", "Co", "Co", "Co", "Co", "Co", "Co", "Co", "Co", "Co", "Co", "Co", "Co", "Co", "Co", "Co", "Co", "Co", "Co", "Co", "Co", "Co", "Co", "Co", "Co", "Co", "Co", "Co", "Co", "Co", "Co", "Co", "Co", "Co", "Co", "Co", "Co", "Co", "Co", "Co", "Co", "Co", "Co", "Co", "Co", "Co", "Co", "Co", "Co", "Co", "Co", "Co", "Co", "Co", "Co", "Co", "Co", "Co", "Co", "Co", "Co", "Co", "Co", "Co", "Co", "Co", "Co", "Co", "Co", "Co", "Co", "Co", "Co", "Co", "Co", "Co", "Co", "Co", "Co", "Co", "Co"], "cell": [[7.4136, 0.0, 0.0], [-1.2356, 7.573413, 0.0], [-1.215007, 3.408036, 18.323157]], "positions": [[-0.06932, 6.64885, 14.47396], [2.400984, 10.188951, 14.239893], [1.166637, 8.493924, 15.610114], [-0.069882, 4.396785, 15.414468], [2.402877, 10.306472, 16.720107], [1.166482, 6.215333, 16.553379], [-0.067511, 4.54457, 17.866509], [-0.068581, 8.035026, 17.674411], [2.383775, 2.956576, 0.675203], [2.382705, 6.447033, 0.483105], [1.148712, 4.776269, 1.796236], [-0.087683, 0.68513, 1.629508], [2.385076, 6.594818, 2.935146], [1.148557, 2.497679, 2.739501], [-0.08579, 0.802652, 4.109722], [2.384514, 4.342753, 3.875654], [3.637808, 8.35349, 13.205769], [1.164238, 4.825351, 13.292336], [-0.073833, 2.960245, 12.063854], [-0.073758, 6.544958, 12.053278], [1.159217, 4.806254, 10.841246], [1.15712, 8.32475, 10.874947], [2.392562, 6.612077, 9.636264], [1.158405, 2.586865, 9.895426], [1.156789, 8.404738, 8.454189], [-0.077368, 4.379525, 8.713351], [1.158074, 2.666853, 7.474667], [1.155977, 6.185349, 7.508368], [2.388952, 4.446644, 6.296336], [2.389027, 8.031358, 6.285761], [1.150956, 6.166251, 5.057279], [1.148586, 2.638112, 5.143846], [2.40188, 6.64885, 14.47396], [4.872184, 10.188951, 14.239893], [3.637837, 8.493924, 15.610114], [2.401318, 4.396785, 15.414468], [4.874077, 10.306472, 16.720107], [3.637682, 6.215333, 16.553379], [2.403689, 4.54457, 17.866509], [2.402619, 8.035026, 17.674411], [4.854975, 2.956576, 0.675203], [4.853905, 6.447033, 0.483105], [3.619912, 4.776269, 1.796236], [2.383517, 0.68513, 1.629508], [4.856276, 6.594818, 2.935146], [3.619757, 2.497679, 2.739501], [2.38541, 0.802652, 4.109722], [4.855714, 4.342753, 3.875654], [-1.304592, 8.35349, 13.205769], [3.635438, 4.825351, 13.292336], [2.397367, 2.960245, 12.063854], [2.397442, 6.544958, 12.053278], [3.630417, 4.806254, 10.841246], [3.62832, 8.32475, 10.874947], [4.863762, 6.612077, 9.636264], [3.629605, 2.586865, 9.895426], [3.627989, 8.404738, 8.454189], [2.393832, 4.379525, 8.713351], [3.629274, 2.666853, 7.474667], [3.627177, 6.185349, 7.508368], [4.860152, 4.446644, 6.296336], [4.860227, 8.031358, 6.285761], [3.622156, 6.166251, 5.057279], [3.619786, 2.638112, 5.143846], [4.87308, 6.64885, 14.47396], [-0.070216, 10.188951, 14.239893], [-1.304563, 8.493924, 15.610114], [4.872518, 4.396785, 15.414468], [-0.068323, 10.306472, 16.720107], [-1.304718, 6.215333, 16.553379], [4.874889, 4.54457, 17.866509], [4.873819, 8.035026, 17.674411], [-0.087425, 2.956576, 0.675203], [-0.088495, 6.447033, 0.483105], [6.091112, 4.776269, 1.796236], [4.854717, 0.68513, 1.629508], [-0.086124, 6.594818, 2.935146], [6.090957, 2.497679, 2.739501], [4.85661, 0.802652, 4.109722], [-0.086686, 4.342753, 3.875654], [1.166608, 8.35349, 13.205769], [6.106638, 4.825351, 13.292336], [4.868567, 2.960245, 12.063854], [4.868642, 6.544958, 12.053278], [6.101617, 4.806254, 10.841246], [-1.31408, 8.32475, 10.874947], [-0.078638, 6.612077, 9.636264], [6.100805, 2.586865, 9.895426], [-1.314411, 8.404738, 8.454189], [4.865032, 4.379525, 8.713351], [6.100474, 2.666853, 7.474667], [6.098377, 6.185349, 7.508368], [-0.082248, 4.446644, 6.296336], [-0.082173, 8.031358, 6.285761], [6.093356, 6.166251, 5.057279], [6.090986, 2.638112, 5.143846]]}}, {"cell": "(10-13) twin boundary with one W", "site": "in place of one Co, 0.1 Å from site 4, with like sites only 2.47 Å apart, 12 neighbours at 2.51–2.61 Å and the next at 3.43, -0.4 µB", "energy_from_the_grain_eV": -0.182, "dft_version": "0.2.0", "k_mesh": [5, 4, 2], "energy_eV": -497888.9221054442, "stress_GPa": [[0.3514, -0.0171, 0.0225], [-0.0171, -0.8403, 0.6664], [0.0225, 0.6664, -2.1926]], "total_site_moment_bohr_magnetons": 178.36, "start_made_by": "relaxation in the learned potential PET-OMat", "start_angstrom": {"symbols": ["Co", "Co", "Co", "Co", "Co", "Co", "Co", "Co", "Co", "Co", "Co", "Co", "Co", "Co", "Co", "Co", "Co", "Co", "Co", "Co", "Co", "Co", "Co", "Co", "Co", "Co", "Co", "Co", "Co", "W", "Co", "Co", "Co", "Co", "Co", "Co", "Co", "Co", "Co", "Co", "Co", "Co", "Co", "Co", "Co", "Co", "Co", "Co", "Co", "Co", "Co", "Co", "Co", "Co", "Co", "Co", "Co", "Co", "Co", "Co", "Co", "Co", "Co", "Co", "Co", "Co", "Co", "Co", "Co", "Co", "Co", "Co", "Co", "Co", "Co", "Co", "Co", "Co", "Co", "Co", "Co", "Co", "Co", "Co", "Co", "Co", "Co", "Co", "Co", "Co", "Co", "Co", "Co", "Co", "Co", "Co"], "cell": [[7.4136, 0.0, 0.0], [-1.2356, 7.573413, 0.0], [-1.215007, 3.408036, 18.323157]], "positions": [[-0.065194, 6.654239, 14.480582], [2.404588, 10.193446, 14.247769], [1.16922, 8.499077, 15.617638], [-0.066895, 4.40141, 15.420042], [2.404833, 10.311407, 16.724677], [1.169313, 6.220392, 16.556775], [-0.066358, 4.549576, 17.867448], [-0.066795, 8.039656, 17.676655], [2.384135, 2.962374, 0.675599], [2.383722, 6.450488, 0.486057], [1.14688, 4.782489, 1.795843], [-0.085524, 0.689979, 1.630662], [2.385243, 6.601259, 2.944118], [1.145593, 2.506899, 2.737004], [-0.085022, 0.799309, 4.113259], [2.37394, 4.352924, 3.867702], [3.643634, 8.357343, 13.218866], [1.166565, 4.829897, 13.300887], [-0.072153, 2.964914, 12.073539], [-0.072831, 6.549, 12.063112], [1.158607, 4.812354, 10.851307], [1.153057, 8.328941, 10.89629], [2.391547, 6.620329, 9.638803], [1.15479, 2.593798, 9.907356], [1.139076, 8.418656, 8.497727], [-0.078487, 4.371685, 8.717555], [1.168877, 2.658355, 7.475303], [1.142251, 6.170772, 7.530187], [2.386291, 4.464491, 6.301119], [2.388273, 8.08256, 6.290455], [1.137502, 6.150539, 5.045454], [1.156394, 2.627626, 5.152771], [2.406231, 6.65296, 14.480933], [4.875531, 10.193489, 14.24637], [3.63997, 8.498789, 15.617378], [2.404152, 4.401167, 15.419273], [4.876151, 10.311147, 16.722978], [3.641265, 6.21983, 16.557097], [2.405279, 4.550273, 17.866054], [2.404833, 8.039159, 17.677953], [4.856565, 2.962716, 0.675317], [4.856029, 6.451053, 0.483582], [3.619762, 4.782007, 1.796747], [2.384985, 0.688242, 1.621089], [4.857924, 6.598826, 2.930599], [3.620532, 2.498175, 2.737117], [2.368666, 0.815172, 4.074863], [4.866382, 4.349811, 3.866229], [-1.298525, 8.358403, 13.211148], [3.63809, 4.829499, 13.300173], [2.39803, 2.966269, 12.072897], [2.398663, 6.546637, 12.06106], [3.630867, 4.811051, 10.850255], [3.622467, 8.329214, 10.898063], [4.86354, 6.617122, 9.649987], [3.628662, 2.585185, 9.900626], [3.645725, 8.418433, 8.497409], [2.384935, 4.389314, 8.730484], [3.63045, 2.725916, 7.503999], [3.637703, 6.169229, 7.530733], [4.865102, 4.445321, 6.300392], [4.890066, 8.008388, 6.290264], [3.633028, 6.14926, 5.044478], [3.616704, 2.701395, 5.118216], [4.877746, 6.654196, 14.480795], [-0.066541, 10.193397, 14.246805], [-1.301903, 8.499291, 15.614121], [4.875297, 4.401631, 15.419424], [-0.066154, 10.311189, 16.724339], [-1.301342, 6.220609, 16.556003], [4.878226, 4.549264, 17.867505], [4.876466, 8.039455, 17.675362], [-0.086155, 2.960952, 0.674397], [-0.088037, 6.451935, 0.483381], [6.093068, 4.779091, 1.793045], [4.854414, 0.688547, 1.619167], [-0.087682, 6.593306, 2.932988], [6.095226, 2.503366, 2.735763], [4.87251, 0.81422, 4.074356], [-0.089559, 4.334517, 3.881431], [1.174035, 8.357436, 13.218599], [6.109432, 4.830013, 13.301752], [4.870056, 2.966213, 12.07333], [4.870501, 6.547867, 12.062741], [6.103697, 4.809134, 10.85364], [-1.316345, 8.32904, 10.882207], [-0.080995, 6.610421, 9.648333], [6.102552, 2.590242, 9.909655], [-1.312697, 8.400781, 8.45836], [4.876898, 4.386654, 8.731504], [6.094279, 2.654285, 7.476921], [6.099265, 6.179005, 7.519065], [-0.085278, 4.440668, 6.300338], [-0.113593, 8.011873, 6.289993], [6.094286, 6.160174, 5.05604], [6.078235, 2.622565, 5.1526]]}, "relaxed_by_dft_angstrom": {"symbols": ["Co", "Co", "Co", "Co", "Co", "Co", "Co", "Co", "Co", "Co", "Co", "Co", "Co", "Co", "Co", "Co", "Co", "Co", "Co", "Co", "Co", "Co", "Co", "Co", "Co", "Co", "Co", "Co", "Co", "W", "Co", "Co", "Co", "Co", "Co", "Co", "Co", "Co", "Co", "Co", "Co", "Co", "Co", "Co", "Co", "Co", "Co", "Co", "Co", "Co", "Co", "Co", "Co", "Co", "Co", "Co", "Co", "Co", "Co", "Co", "Co", "Co", "Co", "Co", "Co", "Co", "Co", "Co", "Co", "Co", "Co", "Co", "Co", "Co", "Co", "Co", "Co", "Co", "Co", "Co", "Co", "Co", "Co", "Co", "Co", "Co", "Co", "Co", "Co", "Co", "Co", "Co", "Co", "Co", "Co", "Co"], "cell": [[7.4136, 0.0, 0.0], [-1.2356, 7.573413, 0.0], [-1.215007, 3.408036, 18.323157]], "positions": [[-0.065475, 6.646763, 14.481988], [2.405059, 10.18742, 14.248179], [1.168862, 8.49374, 15.619162], [-0.066478, 4.396765, 15.421189], [2.404708, 10.308923, 16.723973], [1.168416, 6.216634, 16.559032], [-0.067189, 4.548151, 17.863514], [-0.067052, 8.037805, 17.677652], [2.383855, 2.960798, 0.674471], [2.384246, 6.447995, 0.487997], [1.147195, 4.784156, 1.789159], [-0.085309, 0.691232, 1.633938], [2.387061, 6.612747, 2.940094], [1.144496, 2.511795, 2.734816], [-0.084168, 0.802359, 4.115551], [2.372025, 4.361346, 3.859988], [3.643268, 8.346805, 13.228289], [1.167583, 4.819293, 13.296863], [-0.072799, 2.953938, 12.076806], [-0.073721, 6.541375, 12.067175], [1.15745, 4.803077, 10.857281], [1.149082, 8.32593, 10.902954], [2.39255, 6.62282, 9.638977], [1.151036, 2.592492, 9.910591], [1.141384, 8.433127, 8.509896], [-0.079907, 4.368472, 8.717476], [1.176201, 2.663461, 7.477031], [1.135551, 6.180526, 7.527187], [2.382221, 4.492303, 6.301226], [2.388545, 8.089663, 6.287667], [1.131649, 6.162129, 5.048909], [1.168134, 2.632635, 5.151522], [2.405519, 6.644102, 14.481222], [4.876698, 10.186333, 14.24756], [3.639482, 8.492334, 15.619476], [2.403261, 4.396378, 15.421794], [4.876609, 10.309151, 16.717821], [3.640479, 6.215538, 16.558962], [2.40543, 4.550432, 17.861579], [2.404487, 8.038113, 17.676706], [4.857015, 2.962018, 0.673525], [4.857057, 6.449716, 0.483384], [3.620134, 4.785665, 1.793583], [2.383551, 0.689867, 1.613898], [4.857139, 6.603721, 2.922678], [3.621008, 2.497776, 2.739998], [2.368126, 0.82942, 4.064039], [4.87092, 4.355644, 3.861197], [-1.296878, 8.348769, 13.214228], [3.638298, 4.818887, 13.298224], [2.399089, 2.955974, 12.073702], [2.398854, 6.538414, 12.061679], [3.629714, 4.803582, 10.855619], [3.622639, 8.329156, 10.905987], [4.860121, 6.616147, 9.654566], [3.626333, 2.58009, 9.896765], [3.642883, 8.437501, 8.509927], [2.381324, 4.394059, 8.737361], [3.625905, 2.75254, 7.511961], [3.642425, 6.178463, 7.532165], [4.870906, 4.460788, 6.299467], [4.900217, 7.99537, 6.290378], [3.638102, 6.158649, 5.045153], [3.61472, 2.737007, 5.105341], [4.877945, 6.644906, 14.481264], [-0.067458, 10.186849, 14.247736], [-1.302233, 8.493563, 15.613379], [4.874546, 4.396437, 15.422547], [-0.066262, 10.308789, 16.721497], [-1.301527, 6.218115, 16.55617], [4.878747, 4.547534, 17.863787], [4.87689, 8.036431, 17.676333], [-0.085999, 2.958336, 0.670306], [-0.08868, 6.453166, 0.480625], [6.095076, 4.780441, 1.790902], [4.856037, 0.691947, 1.612891], [-0.087011, 6.593349, 2.927816], [6.097163, 2.505372, 2.734066], [4.873072, 0.831788, 4.065249], [-0.088016, 4.33605, 3.881252], [1.175706, 8.347571, 13.225702], [6.109707, 4.818637, 13.299701], [4.869809, 2.95862, 12.073771], [4.870003, 6.539587, 12.066182], [6.102864, 4.801609, 10.855926], [-1.317508, 8.320437, 10.878216], [-0.080148, 6.605221, 9.649975], [6.102447, 2.587318, 9.912433], [-1.31262, 8.401477, 8.455051], [4.877787, 4.388892, 8.734694], [6.09047, 2.661078, 7.479862], [6.100709, 6.17823, 7.521516], [-0.083384, 4.439756, 6.298058], [-0.124484, 7.999545, 6.289988], [6.095756, 6.162021, 5.052715], [6.075293, 2.62962, 5.150172]]}}, {"cell": "(10-13) twin boundary with one W", "site": "in place of one Co, 0.0 Å from site 7, with like sites only 2.45 Å apart, 12 neighbours at 2.46–2.60 Å and the next at 3.40, -0.4 µB", "energy_from_the_grain_eV": -0.01, "dft_version": "0.2.0", "k_mesh": [5, 4, 2], "energy_eV": -497888.7452102557, "stress_GPa": [[0.2716, -0.0197, 0.0189], [-0.0197, -1.1731, 0.6306], [0.0189, 0.6306, -2.4325]], "total_site_moment_bohr_magnetons": 178.41, "start_made_by": "relaxation in the learned potential PET-OMat", "start_angstrom": {"symbols": ["Co", "Co", "Co", "Co", "Co", "Co", "Co", "Co", "Co", "Co", "Co", "Co", "Co", "Co", "Co", "Co", "Co", "W", "Co", "Co", "Co", "Co", "Co", "Co", "Co", "Co", "Co", "Co", "Co", "Co", "Co", "Co", "Co", "Co", "Co", "Co", "Co", "Co", "Co", "Co", "Co", "Co", "Co", "Co", "Co", "Co", "Co", "Co", "Co", "Co", "Co", "Co", "Co", "Co", "Co", "Co", "Co", "Co", "Co", "Co", "Co", "Co", "Co", "Co", "Co", "Co", "Co", "Co", "Co", "Co", "Co", "Co", "Co", "Co", "Co", "Co", "Co", "Co", "Co", "Co", "Co", "Co", "Co", "Co", "Co", "Co", "Co", "Co", "Co", "Co", "Co", "Co", "Co", "Co", "Co", "Co"], "cell": [[7.4136, 0.0, 0.0], [-1.2356, 7.573413, 0.0], [-1.215007, 3.408036, 18.323157]], "positions": [[-0.0799, 6.679551, 14.497824], [2.395233, 10.203477, 14.241953], [1.176808, 8.492859, 15.631007], [-0.087956, 4.396219, 15.460724], [2.407691, 10.303184, 16.736399], [1.169135, 6.214716, 16.555845], [-0.064404, 4.549041, 17.888571], [-0.067043, 8.036806, 17.684287], [2.384533, 2.961106, 0.682581], [2.383666, 6.448536, 0.493753], [1.148613, 4.779338, 1.803506], [-0.087995, 0.687639, 1.639215], [2.385458, 6.596906, 2.941763], [1.149316, 2.500419, 2.744267], [-0.086327, 0.805104, 4.114366], [2.383626, 4.345359, 3.87918], [3.64655, 8.37158, 13.210696], [1.167367, 4.805655, 13.294116], [-0.094376, 2.928192, 12.046792], [-0.091254, 6.58367, 12.033518], [1.160988, 4.820157, 10.791124], [1.15278, 8.321809, 10.862888], [2.396408, 6.61798, 9.628556], [1.159189, 2.59249, 9.890835], [1.15834, 8.408268, 8.450112], [-0.082113, 4.380776, 8.70296], [1.16052, 2.670313, 7.47154], [1.157005, 6.187088, 7.506255], [2.388915, 4.449961, 6.294613], [2.389257, 8.033544, 6.286785], [1.15087, 6.169141, 5.059261], [1.14569, 2.640257, 5.144776], [2.420846, 6.679267, 14.494932], [4.882022, 10.210261, 14.24299], [3.642657, 8.509828, 15.617041], [2.423953, 4.396483, 15.460157], [4.871983, 10.306134, 16.738063], [3.642332, 6.223571, 16.567411], [2.404578, 4.548592, 17.88739], [2.405976, 8.035754, 17.685754], [4.856165, 2.959151, 0.685708], [4.854342, 6.449985, 0.495533], [3.620188, 4.778767, 1.804611], [2.384729, 0.686933, 1.640503], [4.85628, 6.596609, 2.942732], [3.620078, 2.500377, 2.745076], [2.384954, 0.805335, 4.114358], [4.854714, 4.345142, 3.881843], [-1.309849, 8.354527, 13.210611], [3.669518, 4.841218, 13.301931], [2.421036, 2.921187, 12.045803], [2.421725, 6.583166, 12.032557], [3.624115, 4.807162, 10.854858], [3.628778, 8.345298, 10.872191], [4.861749, 6.616243, 9.63981], [3.632527, 2.594658, 9.885172], [3.630575, 8.408069, 8.452403], [2.402018, 4.381177, 8.703611], [3.634148, 2.670423, 7.472751], [3.628776, 6.189433, 7.507778], [4.859926, 4.44997, 6.300285], [4.859961, 8.034241, 6.286127], [3.622206, 6.168607, 5.060187], [3.616661, 2.640311, 5.145756], [4.874462, 6.656159, 14.484353], [-0.067364, 10.128288, 14.281697], [-1.315332, 8.496158, 15.631467], [4.873634, 4.400469, 15.430217], [-0.067188, 10.313747, 16.730661], [-1.30505, 6.219168, 16.568446], [4.8753, 4.547329, 17.877896], [4.873392, 8.039148, 17.68967], [-0.087417, 2.960579, 0.684939], [-0.087386, 6.448694, 0.494219], [6.090734, 4.779102, 1.805852], [4.856385, 0.687212, 1.63976], [-0.086365, 6.597237, 2.941636], [6.091494, 2.500448, 2.746283], [4.85588, 0.805094, 4.114398], [-0.087265, 4.345384, 3.879413], [1.175306, 8.339336, 13.213319], [6.077843, 4.845437, 13.302644], [4.870457, 2.973599, 12.066545], [4.86788, 6.563181, 12.053404], [6.109906, 4.810479, 10.854392], [-1.315339, 8.330063, 10.863233], [-0.079989, 6.615614, 9.625824], [6.098805, 2.598161, 9.885583], [-1.314664, 8.409607, 8.450434], [4.866151, 4.388829, 8.719553], [6.100129, 2.670739, 7.472903], [6.097649, 6.18961, 7.507963], [-0.082497, 4.450137, 6.294648], [-0.082277, 8.033674, 6.286665], [6.092884, 6.168723, 5.060279], [6.088328, 2.640553, 5.145975]]}, "relaxed_by_dft_angstrom": {"symbols": ["Co", "Co", "Co", "Co", "Co", "Co", "Co", "Co", "Co", "Co", "Co", "Co", "Co", "Co", "Co", "Co", "Co", "W", "Co", "Co", "Co", "Co", "Co", "Co", "Co", "Co", "Co", "Co", "Co", "Co", "Co", "Co", "Co", "Co", "Co", "Co", "Co", "Co", "Co", "Co", "Co", "Co", "Co", "Co", "Co", "Co", "Co", "Co", "Co", "Co", "Co", "Co", "Co", "Co", "Co", "Co", "Co", "Co", "Co", "Co", "Co", "Co", "Co", "Co", "Co", "Co", "Co", "Co", "Co", "Co", "Co", "Co", "Co", "Co", "Co", "Co", "Co", "Co", "Co", "Co", "Co", "Co", "Co", "Co", "Co", "Co", "Co", "Co", "Co", "Co", "Co", "Co", "Co", "Co", "Co", "Co"], "cell": [[7.4136, 0.0, 0.0], [-1.2356, 7.573413, 0.0], [-1.215007, 3.408036, 18.323157]], "positions": [[-0.092837, 6.688866, 14.504043], [2.387363, 10.205467, 14.240289], [1.178774, 8.491442, 15.640541], [-0.088793, 4.390356, 15.470311], [2.409426, 10.303481, 16.739922], [1.168006, 6.212691, 16.548873], [-0.065585, 4.549165, 17.896961], [-0.067295, 8.037631, 17.685208], [2.383993, 2.967359, 0.678504], [2.383509, 6.452491, 0.495527], [1.149388, 4.78037, 1.806479], [-0.088534, 0.690141, 1.644602], [2.385773, 6.601751, 2.938547], [1.149816, 2.505254, 2.744532], [-0.0858, 0.809845, 4.11342], [2.382921, 4.352642, 3.87746], [3.644304, 8.368758, 13.212301], [1.167418, 4.791665, 13.304248], [-0.086207, 2.909937, 12.031673], [-0.095932, 6.578709, 12.029671], [1.160048, 4.819355, 10.779545], [1.15644, 8.304618, 10.854947], [2.396948, 6.611227, 9.620953], [1.159086, 2.590316, 9.893983], [1.15966, 8.410809, 8.447073], [-0.084076, 4.378981, 8.698661], [1.16232, 2.67491, 7.472804], [1.157053, 6.192724, 7.502704], [2.389242, 4.455074, 6.291361], [2.388969, 8.03978, 6.286729], [1.150549, 6.178509, 5.060869], [1.1448, 2.648238, 5.14171], [2.431993, 6.682719, 14.50234], [4.888218, 10.211474, 14.244033], [3.643774, 8.514896, 15.612833], [2.425987, 4.391406, 15.470908], [4.871313, 10.310597, 16.74267], [3.642094, 6.22788, 16.574035], [2.405477, 4.550449, 17.895811], [2.406824, 8.036396, 17.692493], [4.857555, 2.959692, 0.691783], [4.854245, 6.455317, 0.499573], [3.620248, 4.782148, 1.803588], [2.38444, 0.689554, 1.644811], [4.855991, 6.600072, 2.941643], [3.61933, 2.505816, 2.745322], [2.385072, 0.809571, 4.115286], [4.854388, 4.351088, 3.880987], [-1.310191, 8.347036, 13.208562], [3.675832, 4.838498, 13.303487], [2.41124, 2.896265, 12.035081], [2.427516, 6.583513, 12.03056], [3.616825, 4.787662, 10.867659], [3.630423, 8.338991, 10.865665], [4.861399, 6.603178, 9.635811], [3.633355, 2.582335, 9.873897], [3.632923, 8.405445, 8.448779], [2.403539, 4.380723, 8.698931], [3.636887, 2.674089, 7.470697], [3.629024, 6.195217, 7.499556], [4.860248, 4.455348, 6.298753], [4.860226, 8.042807, 6.281626], [3.621552, 6.176702, 5.060598], [3.616354, 2.649103, 5.140829], [4.87397, 6.662396, 14.495688], [-0.065822, 10.113018, 14.288832], [-1.318519, 8.495986, 15.63742], [4.872646, 4.403653, 15.435474], [-0.066975, 10.316184, 16.730232], [-1.30506, 6.218692, 16.577753], [4.875089, 4.549904, 17.879407], [4.872652, 8.041305, 17.692318], [-0.088127, 2.963732, 0.687973], [-0.087369, 6.452431, 0.497115], [6.09088, 4.783877, 1.805514], [4.855916, 0.689228, 1.645177], [-0.085789, 6.602457, 2.939014], [6.091577, 2.504778, 2.750772], [4.854969, 0.811218, 4.113616], [-0.086842, 4.35376, 3.877456], [1.174161, 8.320292, 13.220566], [6.071726, 4.843733, 13.303527], [4.87029, 2.958519, 12.060617], [4.866264, 6.56066, 12.052779], [6.114364, 4.793351, 10.865685], [-1.317913, 8.312833, 10.849904], [-0.078772, 6.609351, 9.617444], [6.095933, 2.587882, 9.874543], [-1.314161, 8.410067, 8.448251], [4.867346, 4.391912, 8.720501], [6.102666, 2.673106, 7.471156], [6.098753, 6.195941, 7.500084], [-0.081833, 4.455418, 6.290557], [-0.08195, 8.039959, 6.283727], [6.091931, 6.177055, 5.061341], [6.087896, 2.649736, 5.142772]]}}, {"cell": "(10-13) twin boundary with one W", "site": "in place of one Co, 0.0 Å from site 3, with like sites only 2.47 Å apart, 12 neighbours at 2.47–2.59 Å and the next at 3.42, -0.4 µB", "energy_from_the_grain_eV": 0.051, "dft_version": "0.2.0", "k_mesh": [5, 4, 2], "energy_eV": -497888.6850939548, "stress_GPa": [[0.3332, -0.0224, 0.0165], [-0.0224, -1.3323, 0.4528], [0.0165, 0.4528, -2.3867]], "total_site_moment_bohr_magnetons": 178.34, "start_made_by": "relaxation in the learned potential PET-OMat", "start_angstrom": {"symbols": ["Co", "W", "Co", "Co", "Co", "Co", "Co", "Co", "Co", "Co", "Co", "Co", "Co", "Co", "Co", "Co", "Co", "Co", "Co", "Co", "Co", "Co", "Co", "Co", "Co", "Co", "Co", "Co", "Co", "Co", "Co", "Co", "Co", "Co", "Co", "Co", "Co", "Co", "Co", "Co", "Co", "Co", "Co", "Co", "Co", "Co", "Co", "Co", "Co", "Co", "Co", "Co", "Co", "Co", "Co", "Co", "Co", "Co", "Co", "Co", "Co", "Co", "Co", "Co", "Co", "Co", "Co", "Co", "Co", "Co", "Co", "Co", "Co", "Co", "Co", "Co", "Co", "Co", "Co", "Co", "Co", "Co", "Co", "Co", "Co", "Co", "Co", "Co", "Co", "Co", "Co", "Co", "Co", "Co", "Co", "Co"], "cell": [[7.4136, 0.0, 0.0], [-1.2356, 7.573413, 0.0], [-1.215007, 3.408036, 18.323157]], "positions": [[-0.069487, 6.639116, 14.483599], [2.403518, 10.197861, 14.249252], [1.145206, 8.471493, 15.638705], [-0.067994, 4.402479, 15.423553], [2.404006, 10.321223, 16.770605], [1.167441, 6.223054, 16.574279], [-0.066671, 4.549163, 17.874654], [-0.070063, 8.046246, 17.699023], [2.383461, 2.964847, 0.688151], [2.378324, 6.452064, 0.50253], [1.14695, 4.782502, 1.809546], [-0.086133, 0.691027, 1.640209], [2.384922, 6.600498, 2.944595], [1.149131, 2.502974, 2.748786], [-0.086783, 0.806216, 4.116205], [2.383487, 4.347232, 3.882829], [3.672032, 8.317167, 13.185503], [1.175596, 4.821175, 13.299905], [-0.071575, 2.958848, 12.060217], [-0.076824, 6.528285, 12.05249], [1.158657, 4.810404, 10.837286], [1.152892, 8.330891, 10.871694], [2.392407, 6.615, 9.630141], [1.15442, 2.586912, 9.884928], [1.158834, 8.405319, 8.449417], [-0.075046, 4.383837, 8.711579], [1.161646, 2.669442, 7.474108], [1.155695, 6.187473, 7.508739], [2.388007, 4.449647, 6.299152], [2.388586, 8.033395, 6.286786], [1.150107, 6.169385, 5.061698], [1.144229, 2.641162, 5.1475], [2.402767, 6.679151, 14.475232], [4.90742, 10.183317, 14.246064], [3.661513, 8.469495, 15.637907], [2.385021, 4.440915, 15.439739], [4.869239, 10.31118, 16.719743], [3.639005, 6.215715, 16.568963], [2.403109, 4.552688, 17.88462], [2.403967, 8.048355, 17.6811], [4.854973, 2.964039, 0.686508], [4.860209, 6.451742, 0.501557], [3.619604, 4.781869, 1.806732], [2.383065, 0.692129, 1.639555], [4.856005, 6.599953, 2.944607], [3.620324, 2.502332, 2.746791], [2.384125, 0.806495, 4.115777], [4.853981, 4.346751, 3.882584], [-1.296196, 8.348426, 13.213104], [3.636926, 4.893129, 13.289209], [2.385678, 2.970857, 12.025057], [2.390447, 6.55571, 12.038779], [3.63101, 4.805159, 10.844874], [3.624787, 8.329265, 10.868824], [4.863961, 6.616924, 9.632127], [3.630031, 2.587478, 9.886753], [3.629333, 8.404974, 8.446938], [2.395928, 4.382144, 8.71386], [3.632844, 2.670648, 7.475239], [3.62796, 6.186274, 7.508802], [4.860333, 4.449278, 6.298971], [4.860475, 8.033465, 6.288282], [3.621778, 6.169311, 5.06235], [3.61504, 2.641159, 5.147595], [4.884373, 6.655316, 14.481578], [-0.099635, 10.189178, 14.245409], [-1.300428, 8.493753, 15.62516], [4.894583, 4.43462, 15.44387], [-0.059129, 10.313589, 16.718626], [-1.299482, 6.231188, 16.573879], [4.879143, 4.553356, 17.884102], [4.878626, 8.043106, 17.697019], [-0.085226, 2.962332, 0.689448], [-0.088197, 6.457442, 0.488872], [6.091843, 4.781976, 1.809019], [4.855874, 0.689609, 1.640295], [-0.086333, 6.600026, 2.941766], [6.091114, 2.502019, 2.747506], [4.855535, 0.80657, 4.116261], [-0.088416, 4.347169, 3.88346], [1.139489, 8.316679, 13.190783], [6.100719, 4.811233, 13.299311], [4.882323, 2.969861, 12.024251], [4.884314, 6.541454, 12.037284], [6.106256, 4.805856, 10.834611], [-1.314479, 8.329832, 10.882789], [-0.079029, 6.617527, 9.636398], [6.105336, 2.582737, 9.884208], [-1.312519, 8.405072, 8.454327], [4.86701, 4.382697, 8.714218], [6.104, 2.669823, 7.474503], [6.099315, 6.187215, 7.509082], [-0.082712, 4.449076, 6.298569], [-0.082836, 8.03403, 6.288517], [6.093125, 6.169182, 5.061787], [6.086546, 2.640798, 5.147457]]}, "relaxed_by_dft_angstrom": {"symbols": ["Co", "W", "Co", "Co", "Co", "Co", "Co", "Co", "Co", "Co", "Co", "Co", "Co", "Co", "Co", "Co", "Co", "Co", "Co", "Co", "Co", "Co", "Co", "Co", "Co", "Co", "Co", "Co", "Co", "Co", "Co", "Co", "Co", "Co", "Co", "Co", "Co", "Co", "Co", "Co", "Co", "Co", "Co", "Co", "Co", "Co", "Co", "Co", "Co", "Co", "Co", "Co", "Co", "Co", "Co", "Co", "Co", "Co", "Co", "Co", "Co", "Co", "Co", "Co", "Co", "Co", "Co", "Co", "Co", "Co", "Co", "Co", "Co", "Co", "Co", "Co", "Co", "Co", "Co", "Co", "Co", "Co", "Co", "Co", "Co", "Co", "Co", "Co", "Co", "Co", "Co", "Co", "Co", "Co", "Co", "Co"], "cell": [[7.4136, 0.0, 0.0], [-1.2356, 7.573413, 0.0], [-1.215007, 3.408036, 18.323157]], "positions": [[-0.070498, 6.625502, 14.482233], [2.403195, 10.194206, 14.258355], [1.142463, 8.463056, 15.642205], [-0.068592, 4.400432, 15.43408], [2.402467, 10.321178, 16.78742], [1.165182, 6.223316, 16.58087], [-0.066755, 4.547341, 17.880513], [-0.072064, 8.049641, 17.70749], [2.382776, 2.969054, 0.68661], [2.37454, 6.455081, 0.513116], [1.14701, 4.785828, 1.81112], [-0.085833, 0.692742, 1.647933], [2.385904, 6.605929, 2.946272], [1.148219, 2.510893, 2.750975], [-0.085947, 0.811221, 4.116709], [2.384111, 4.355548, 3.882079], [3.686114, 8.306382, 13.175419], [1.181856, 4.805314, 13.298093], [-0.072559, 2.947441, 12.054213], [-0.077062, 6.516526, 12.056751], [1.158544, 4.802553, 10.831616], [1.1526, 8.320037, 10.865251], [2.393658, 6.60502, 9.623617], [1.153871, 2.584425, 9.884651], [1.160337, 8.405499, 8.446385], [-0.07558, 4.382604, 8.711914], [1.163847, 2.671567, 7.473815], [1.155923, 6.194101, 7.50375], [2.389023, 4.455177, 6.297615], [2.388114, 8.038244, 6.28809], [1.149129, 6.177307, 5.064219], [1.144933, 2.649318, 5.145515], [2.403333, 6.687772, 14.473904], [4.916395, 10.174323, 14.238985], [3.661799, 8.467868, 15.640912], [2.378199, 4.45191, 15.446373], [4.864769, 10.310419, 16.714577], [3.638914, 6.224206, 16.581505], [2.402961, 4.558746, 17.888758], [2.40394, 8.056393, 17.681377], [4.8549, 2.96983, 0.691407], [4.862224, 6.455195, 0.510473], [3.619392, 4.788821, 1.805172], [2.382501, 0.697062, 1.646233], [4.85513, 6.605621, 2.945045], [3.62005, 2.505595, 2.753797], [2.382603, 0.811268, 4.117804], [4.853741, 4.354532, 3.880549], [-1.295656, 8.332277, 13.211948], [3.635518, 4.887293, 13.281], [2.380219, 2.954168, 12.019175], [2.390149, 6.548386, 12.036248], [3.630817, 4.792731, 10.847233], [3.624026, 8.316075, 10.855519], [4.863985, 6.610665, 9.628191], [3.628705, 2.582781, 9.881144], [3.631537, 8.405973, 8.442073], [2.395316, 4.382164, 8.711083], [3.635847, 2.672312, 7.472846], [3.628292, 6.19275, 7.503173], [4.860427, 4.454606, 6.296313], [4.862071, 8.03881, 6.288481], [3.621613, 6.178076, 5.065241], [3.614857, 2.649276, 5.144596], [4.881376, 6.647693, 14.48632], [-0.109355, 10.180987, 14.23889], [-1.300989, 8.489097, 15.622983], [4.901453, 4.440232, 15.456377], [-0.052703, 10.316826, 16.709906], [-1.298962, 6.235586, 16.578793], [4.878745, 4.558274, 17.8872], [4.879784, 8.041832, 17.70563], [-0.085239, 2.962107, 0.690459], [-0.086889, 6.465302, 0.484813], [6.093403, 4.787458, 1.809652], [4.854934, 0.69346, 1.642294], [-0.085857, 6.604583, 2.938], [6.092131, 2.508087, 2.748309], [4.856175, 0.81423, 4.118283], [-0.088827, 4.352476, 3.885637], [1.121706, 8.304411, 13.186562], [6.095225, 4.797753, 13.296198], [4.88939, 2.9547, 12.017216], [4.884788, 6.537378, 12.036512], [6.105425, 4.796103, 10.825359], [-1.312554, 8.320643, 10.877474], [-0.07771, 6.61279, 9.634188], [6.105222, 2.581846, 9.882882], [-1.311512, 8.405601, 8.45398], [4.868235, 4.385207, 8.712461], [6.105572, 2.670875, 7.471872], [6.101029, 6.193898, 7.505271], [-0.081935, 4.454053, 6.298198], [-0.08352, 8.04045, 6.289634], [6.092348, 6.17753, 5.064044], [6.086353, 2.64913, 5.144844]]}}, {"cell": "clean Σ7(0001) twist boundary", "dft_version": "0.2.0", "k_mesh": [5, 5, 2], "energy_eV": -431046.17620130535, "stress_GPa": [[-1.3442, -0.006, 0.0108], [-0.006, -1.329, -0.0313], [0.0108, -0.0313, -3.2466]], "total_site_moment_bohr_magnetons": 160.09, "start_made_by": "relaxation in the learned potential PET-OMat", "start_angstrom": {"symbols": ["Co", "Co", "Co", "Co", "Co", "Co", "Co", "Co", "Co", "Co", "Co", "Co", "Co", "Co", "Co", "Co", "Co", "Co", "Co", "Co", "Co", "Co", "Co", "Co", "Co", "Co", "Co", "Co", "Co", "Co", "Co", "Co", "Co", "Co", "Co", "Co", "Co", "Co", "Co", "Co", "Co", "Co", "Co", "Co", "Co", "Co", "Co", "Co", "Co", "Co", "Co", "Co", "Co", "Co", "Co", "Co", "Co", "Co", "Co", "Co", "Co", "Co", "Co", "Co", "Co", "Co", "Co", "Co", "Co", "Co", "Co", "Co", "Co", "Co", "Co", "Co", "Co", "Co", "Co", "Co", "Co", "Co", "Co", "Co"], "cell": [[6.178, 2.140122, 0.0], [1.2356, 6.420366, 0.0], [1.2356, -3.56687, 24.167073]], "positions": [[3.109958, 3.232717, 21.205928], [8.099019, 4.728176, 19.216501], [3.102737, -1.06841, 21.168282], [1.842533, -1.735277, 19.167559], [4.30839, 1.082923, 21.205928], [3.066512, 0.329176, 19.167559], [5.570951, 3.195693, 21.205928], [4.329766, 2.503778, 19.193029], [5.565366, -1.063092, 21.180393], [5.607125, 4.547676, 19.216501], [6.792076, 1.072266, 21.168282], [5.461155, 0.375604, 19.216501], [8.036886, 3.227232, 21.168282], [6.844653, 2.497068, 19.167559], [0.62075, 0.366037, 1.018913], [8.038783, 4.641519, 23.182431], [1.853599, 2.504658, 1.017459], [1.856845, -1.771724, 23.183884], [3.093213, 4.64079, 1.018913], [3.09092, 0.359794, 23.183884], [4.332936, 6.784751, 1.018913], [4.329766, 2.503778, 23.198662], [4.329766, 2.503778, 1.002681], [4.326596, -1.777195, 23.182431], [5.568612, 4.647761, 1.017459], [5.56632, 0.366766, 23.182431], [6.802687, 6.77928, 1.017459], [6.805933, 2.502897, 23.183884], [0.560513, 0.27938, 4.984842], [5.549575, 1.774838, 2.995415], [1.814879, 2.510487, 5.033784], [0.622646, 1.780323, 3.033061], [3.198378, 4.631952, 4.984842], [1.867456, 3.935289, 3.033061], [3.052408, 0.459879, 4.984842], [3.094166, 6.070648, 3.02095], [4.329766, 2.503778, 5.008314], [3.088582, 1.811862, 2.995415], [5.593021, 4.678379, 5.033784], [4.351142, 3.924633, 2.995415], [6.816999, 6.742833, 5.033784], [5.556796, 6.075965, 3.033061], [1.35106, -1.677017, 15.078952], [6.196111, 0.234161, 17.068379], [4.862754, 3.838095, 15.116598], [3.460077, 3.582513, 17.117321], [7.140845, 2.893567, 15.078952], [5.698824, 2.717583, 17.117321], [3.261794, -0.125582, 15.078952], [1.858566, -0.349718, 17.091851], [6.800966, 5.357274, 15.104486], [4.126539, -1.165478, 17.068379], [2.90772, 2.2982, 15.116598], [7.609048, 4.162406, 17.068379], [5.218825, 1.375039, 15.116598], [3.830398, 1.211237, 17.117321], [2.564355, 4.742569, 11.098894], [6.095178, 0.264987, 13.102449], [4.855951, 3.824851, 11.100347], [3.448776, 3.620003, 13.100996], [7.151322, 2.913273, 11.098894], [5.736941, 2.708625, 13.100996], [3.273622, -0.144509, 11.098894], [1.858566, -0.349718, 13.086218], [6.800966, 5.357274, 11.115126], [5.38591, 5.152064, 13.102449], [2.922591, 2.298931, 11.100347], [1.508211, 2.094282, 13.102449], [5.210756, 1.387552, 11.100347], [3.803581, 1.182705, 13.100996], [2.463421, 4.773394, 7.132964], [7.308473, 6.684573, 9.122391], [4.829134, 3.796319, 7.084023], [3.440708, 3.632517, 9.084745], [1.050484, 0.84515, 7.132964], [5.751812, 2.709356, 9.084745], [4.532993, 6.173033, 7.132964], [1.858566, -0.349718, 9.096857], [6.800966, 5.357274, 7.109492], [5.397738, 5.133138, 9.122391], [2.960709, 2.289972, 7.084023], [1.518688, 2.113989, 9.122391], [5.199456, 1.425042, 7.084023], [3.796779, 1.169461, 9.084745]]}, "relaxed_by_dft_angstrom": {"symbols": ["Co", "Co", "Co", "Co", "Co", "Co", "Co", "Co", "Co", "Co", "Co", "Co", "Co", "Co", "Co", "Co", "Co", "Co", "Co", "Co", "Co", "Co", "Co", "Co", "Co", "Co", "Co", "Co", "Co", "Co", "Co", "Co", "Co", "Co", "Co", "Co", "Co", "Co", "Co", "Co", "Co", "Co", "Co", "Co", "Co", "Co", "Co", "Co", "Co", "Co", "Co", "Co", "Co", "Co", "Co", "Co", "Co", "Co", "Co", "Co", "Co", "Co", "Co", "Co", "Co", "Co", "Co", "Co", "Co", "Co", "Co", "Co", "Co", "Co", "Co", "Co", "Co", "Co", "Co", "Co", "Co", "Co", "Co", "Co"], "cell": [[6.178, 2.140122, 0.0], [1.2356, 6.420366, 0.0], [1.2356, -3.56687, 24.167073]], "positions": [[3.113488, 3.237392, 21.178122], [8.104955, 4.732617, 19.207993], [3.109112, -1.064983, 21.14821], [1.845696, -1.74068, 19.164713], [4.302576, 1.083643, 21.178122], [3.06961, 0.334617, 19.164713], [5.573234, 3.190298, 21.178122], [4.329766, 2.503778, 19.206269], [5.565366, -1.063092, 21.175832], [5.608003, 4.540315, 19.207993], [6.791856, 1.065032, 21.14821], [5.454341, 0.378523, 19.207993], [8.030731, 3.231041, 21.14821], [6.838393, 2.497031, 19.164713], [0.619379, 0.366729, 1.002921], [8.040153, 4.640826, 23.198422], [1.853692, 2.502887, 0.995248], [1.855358, -1.77269, 23.206095], [3.093298, 4.639257, 1.002921], [3.0925, 0.358989, 23.206095], [4.334221, 6.785591, 1.002921], [4.329766, 2.503778, 23.218346], [4.329766, 2.503778, 0.982997], [4.325311, -1.778036, 23.198422], [5.567032, 4.648567, 0.995248], [5.566234, 0.368299, 23.198422], [6.804175, 6.780246, 0.995248], [6.805841, 2.504668, 23.206095], [0.554578, 0.274939, 4.99335], [5.546044, 1.770163, 3.023222], [1.821139, 2.510525, 5.03663], [0.628802, 1.776515, 3.053133], [3.205192, 4.629032, 4.99335], [1.867677, 3.942524, 3.053133], [3.051529, 0.467241, 4.99335], [3.094166, 6.070648, 3.025511], [4.329766, 2.503778, 4.995074], [3.086298, 1.817257, 3.023222], [5.589923, 4.672939, 5.03663], [4.356956, 3.923913, 3.023222], [6.813837, 6.748235, 5.03663], [5.55042, 6.072539, 3.053133], [1.356725, -1.678507, 15.106758], [6.203522, 0.234343, 17.076887], [4.869883, 3.839346, 15.13667], [3.459219, 3.588715, 17.120167], [7.136722, 2.889405, 15.106758], [5.704623, 2.715225, 17.120167], [3.260251, -0.119931, 15.106758], [1.858566, -0.349718, 17.078611], [6.800966, 5.357274, 15.109048], [4.122676, -1.15915, 17.076887], [2.903072, 2.303748, 15.13667], [7.6055, 4.155896, 17.076887], [5.216344, 1.368239, 15.13667], [3.825457, 1.207394, 17.120167], [2.563706, 4.741177, 11.114885], [6.095826, 0.266379, 13.086458], [4.854928, 3.8263, 11.122559], [3.44701, 3.619842, 13.078785], [7.15044, 2.914531, 11.114885], [5.737685, 2.710235, 13.078785], [3.275152, -0.144374, 11.114885], [1.858566, -0.349718, 13.066533], [6.800966, 5.357274, 11.13481], [5.384381, 5.15193, 13.086458], [2.921848, 2.29732, 11.122559], [1.509092, 2.093025, 13.086458], [5.212523, 1.387713, 11.122559], [3.804604, 1.181256, 13.078785], [2.45601, 4.773212, 7.124457], [7.302807, 6.686062, 9.094585], [4.834076, 3.800162, 7.081176], [3.443188, 3.639317, 9.064674], [1.054032, 0.851659, 7.124457], [5.756461, 2.703808, 9.064674], [4.536856, 6.166706, 7.124457], [1.858566, -0.349718, 9.092295], [6.800966, 5.357274, 7.122733], [5.399281, 5.127486, 9.094585], [2.95491, 2.292331, 7.081176], [1.52281, 2.118151, 9.094585], [5.200313, 1.418841, 7.081176], [3.78965, 1.168209, 9.064674]]}}, {"cell": "Σ7(0001) twist boundary with one W", "site": "in place of one Co, 0.4 Å from site 1, with like sites only 2.26 Å apart, 10 neighbours at 2.32–2.62 Å and the next at 3.07, -0.2 µB", "energy_from_the_grain_eV": 0.047, "dft_version": "0.2.0", "k_mesh": [5, 5, 2], "energy_eV": -436310.76076764, "stress_GPa": [[-2.193, -0.0013, 0.035], [-0.0013, -2.1777, 0.0102], [0.035, 0.0102, -4.4453]], "total_site_moment_bohr_magnetons": 156.22, "start_made_by": "relaxation in the learned potential PET-OMat", "start_angstrom": {"symbols": ["Co", "Co", "Co", "Co", "Co", "Co", "Co", "Co", "Co", "Co", "Co", "Co", "Co", "Co", "Co", "Co", "Co", "Co", "Co", "Co", "Co", "Co", "Co", "Co", "Co", "Co", "Co", "Co", "W", "Co", "Co", "Co", "Co", "Co", "Co", "Co", "Co", "Co", "Co", "Co", "Co", "Co", "Co", "Co", "Co", "Co", "Co", "Co", "Co", "Co", "Co", "Co", "Co", "Co", "Co", "Co", "Co", "Co", "Co", "Co", "Co", "Co", "Co", "Co", "Co", "Co", "Co", "Co", "Co", "Co", "Co", "Co", "Co", "Co", "Co", "Co", "Co", "Co", "Co", "Co", "Co", "Co", "Co", "Co"], "cell": [[6.178, 2.140122, 0.0], [1.2356, 6.420366, 0.0], [1.2356, -3.56687, 24.167073]], "positions": [[3.276509, 3.426428, 21.172967], [8.237755, 4.888124, 19.171287], [3.292159, -0.875129, 21.167104], [2.06279, -1.609095, 19.176951], [4.478985, 1.281297, 21.15937], [3.207001, 0.492289, 19.217986], [5.740097, 3.402529, 21.14936], [4.469892, 2.705029, 19.193036], [5.755154, -0.837369, 21.182618], [5.850099, 4.822027, 19.212322], [6.994717, 1.275799, 21.157094], [5.701394, 0.671702, 19.212322], [8.200427, 3.437989, 21.157094], [6.973515, 2.708339, 19.168068], [0.800407, 0.56895, 1.012086], [8.219961, 4.847341, 23.199029], [2.034784, 2.708182, 0.975515], [2.03388, -1.575379, 23.205248], [3.275769, 4.84851, 0.981734], [3.270462, 0.565049, 23.196975], [4.511379, 6.989893, 0.985264], [4.507377, 2.711396, 23.202721], [4.508561, 2.705267, 0.978042], [4.511422, -1.575049, 23.190756], [5.741469, 4.850405, 0.979045], [5.744058, 0.574539, 23.190756], [6.980879, 6.988063, 0.979045], [6.979685, 2.71015, 23.196889], [0.795843, 0.563816, 5.155673], [5.731685, 1.976122, 3.034868], [2.021088, 2.781875, 4.977382], [0.800111, 2.006063, 3.027133], [3.354683, 4.828387, 4.983047], [2.054548, 4.162768, 2.997975], [3.329694, 0.631527, 4.993413], [3.289765, 6.274593, 3.011619], [4.456241, 2.652122, 4.961298], [3.24455, 2.004877, 3.00571], [5.663868, 4.864984, 4.987748], [4.523588, 4.109527, 3.00571], [6.996231, 6.916193, 4.987748], [5.737801, 6.271823, 3.015075], [1.173203, -1.870849, 15.149466], [5.962452, -0.04267, 17.086832], [4.692991, 3.611684, 15.141733], [3.272124, 3.427958, 17.129523], [6.975656, 2.704218, 15.119285], [5.609033, 2.484356, 17.119696], [3.092553, -0.319497, 15.139164], [1.682014, -0.513035, 17.103612], [6.607331, 5.140289, 15.115917], [3.870048, -1.442592, 17.086832], [2.725288, 2.109372, 15.141733], [7.472538, 4.004823, 17.125361], [5.057425, 1.163075, 15.131431], [3.691837, 1.052583, 17.081167], [2.380316, 4.521685, 11.138915], [5.92454, 0.057779, 13.11034], [4.671737, 3.645047, 11.145136], [3.271213, 3.421593, 13.10234], [6.978896, 2.709637, 11.145137], [5.564772, 2.508602, 13.088731], [3.10773, -0.346384, 11.146401], [1.684059, -0.557124, 13.091258], [6.619788, 5.161456, 11.150094], [5.209499, 4.948667, 13.11034], [2.764467, 2.096976, 11.145136], [1.336128, 1.89377, 13.094951], [5.037112, 1.170242, 11.152622], [3.627436, 0.978382, 13.10412], [2.333577, 4.546387, 7.05957], [7.136634, 6.505107, 9.069304], [4.718036, 3.670314, 7.065234], [3.275459, 3.428555, 9.042779], [0.805327, 0.574767, 7.431549], [5.512736, 2.497016, 9.167464], [4.297282, 6.011681, 7.069436], [1.715865, -0.603358, 9.182977], [6.692334, 5.147477, 7.091185], [5.244434, 4.944604, 9.069304], [2.759055, 2.054584, 7.065234], [1.363506, 1.949851, 9.15973], [5.012034, 1.233694, 7.0751], [3.604613, 0.950256, 9.077038]]}, "relaxed_by_dft_angstrom": {"symbols": ["Co", "Co", "Co", "Co", "Co", "Co", "Co", "Co", "Co", "Co", "Co", "Co", "Co", "Co", "Co", "Co", "Co", "Co", "Co", "Co", "Co", "Co", "Co", "Co", "Co", "Co", "Co", "Co", "W", "Co", "Co", "Co", "Co", "Co", "Co", "Co", "Co", "Co", "Co", "Co", "Co", "Co", "Co", "Co", "Co", "Co", "Co", "Co", "Co", "Co", "Co", "Co", "Co", "Co", "Co", "Co", "Co", "Co", "Co", "Co", "Co", "Co", "Co", "Co", "Co", "Co", "Co", "Co", "Co", "Co", "Co", "Co", "Co", "Co", "Co", "Co", "Co", "Co", "Co", "Co", "Co", "Co", "Co", "Co"], "cell": [[6.178, 2.140122, 0.0], [1.2356, 6.420366, 0.0], [1.2356, -3.56687, 24.167073]], "positions": [[3.270574, 3.419938, 21.162137], [8.239033, 4.883049, 19.169945], [3.286928, -0.878704, 21.175367], [2.052631, -1.614095, 19.166609], [4.482862, 1.273699, 21.177238], [3.203578, 0.480245, 19.212991], [5.729516, 3.398885, 21.160542], [4.461511, 2.709237, 19.170664], [5.748367, -0.839114, 21.175701], [5.849047, 4.828465, 19.213003], [7.000939, 1.278398, 21.158878], [5.700613, 0.666477, 19.215329], [8.201934, 3.439617, 21.159193], [6.978603, 2.705241, 19.188742], [0.80046, 0.566925, 1.028856], [8.218764, 4.845841, 23.197499], [2.035973, 2.708188, 0.979233], [2.032441, -1.578804, 23.197777], [3.272761, 4.845829, 0.978863], [3.266619, 0.562275, 23.182543], [4.509596, 6.984726, 0.9767], [4.503652, 2.711084, 23.198008], [4.505819, 2.705974, 0.978717], [4.51123, -1.575741, 23.182596], [5.743778, 4.849848, 0.976441], [5.74105, 0.571372, 23.182223], [6.975192, 6.986259, 0.976736], [6.97759, 2.705867, 23.192944], [0.804238, 0.569154, 5.198743], [5.730907, 1.989283, 3.012923], [2.023942, 2.796695, 4.977152], [0.803778, 2.010017, 3.014829], [3.356841, 4.818743, 4.976345], [2.053214, 4.166092, 2.994918], [3.34609, 0.616955, 4.979743], [3.2853, 6.265597, 3.014149], [4.442738, 2.652033, 4.975941], [3.237805, 1.993207, 2.995107], [5.668085, 4.886044, 4.979116], [4.527083, 4.104882, 2.995131], [6.986902, 6.905436, 4.97803], [5.744365, 6.274677, 3.004851], [1.173862, -1.860467, 15.138721], [5.955136, -0.043338, 17.085456], [4.691843, 3.606571, 15.14031], [3.275937, 3.422972, 17.111536], [6.981529, 2.710824, 15.118852], [5.613515, 2.49558, 17.128973], [3.099487, -0.319628, 15.122307], [1.675602, -0.505216, 17.124925], [6.606592, 5.144262, 15.123878], [3.875135, -1.440542, 17.082933], [2.725422, 2.106153, 15.140009], [7.478138, 4.002663, 17.125705], [5.063659, 1.168436, 15.124297], [3.704083, 1.056703, 17.085282], [2.375372, 4.518994, 11.138128], [5.924563, 0.058675, 13.122251], [4.673037, 3.653859, 11.137685], [3.275284, 3.424022, 13.115089], [6.98114, 2.710214, 11.133468], [5.562997, 2.512927, 13.091242], [3.106002, -0.330018, 11.151093], [1.684256, -0.55926, 13.091207], [6.609255, 5.154307, 11.15129], [5.213402, 4.952218, 13.122334], [2.774935, 2.096964, 11.137877], [1.342186, 1.897979, 13.091383], [5.050451, 1.165988, 11.150832], [3.629453, 0.981289, 13.121977], [2.334282, 4.558563, 7.051112], [7.137892, 6.523234, 9.072226], [4.725496, 3.663434, 7.05286], [3.27304, 3.422616, 9.02214], [0.799946, 0.567738, 7.523555], [5.480041, 2.496919, 9.198741], [4.288214, 6.018481, 7.059569], [1.734689, -0.623413, 9.198268], [6.69216, 5.143498, 7.05944], [5.261274, 4.945521, 9.072023], [2.754153, 2.039965, 7.055026], [1.367794, 1.972956, 9.199366], [5.012224, 1.24184, 7.059113], [3.597534, 0.938655, 9.073329]]}}, {"cell": "Σ7(0001) twist boundary with one W", "site": "in place of one Co, 0.0 Å from site 6, with like sites only 2.42 Å apart, 12 neighbours at 2.49–2.55 Å and the next at 3.44, -0.4 µB", "energy_from_the_grain_eV": 0.178, "dft_version": "0.2.0", "k_mesh": [5, 5, 2], "energy_eV": -436310.6338953417, "stress_GPa": [[-2.728, -0.0244, 0.0203], [-0.0244, -2.7601, -0.095], [0.0203, -0.095, -4.1794]], "total_site_moment_bohr_magnetons": 155.95, "start_made_by": "relaxation in the learned potential PET-OMat", "start_angstrom": {"symbols": ["Co", "Co", "Co", "Co", "Co", "Co", "Co", "Co", "Co", "Co", "Co", "Co", "Co", "Co", "Co", "Co", "Co", "Co", "Co", "Co", "Co", "Co", "Co", "Co", "Co", "Co", "Co", "Co", "Co", "Co", "Co", "Co", "Co", "Co", "Co", "Co", "Co", "Co", "Co", "Co", "Co", "Co", "Co", "Co", "Co", "Co", "Co", "Co", "Co", "Co", "Co", "Co", "Co", "Co", "Co", "Co", "Co", "Co", "Co", "Co", "Co", "Co", "Co", "Co", "Co", "W", "Co", "Co", "Co", "Co", "Co", "Co", "Co", "Co", "Co", "Co", "Co", "Co", "Co", "Co", "Co", "Co", "Co", "Co"], "cell": [[6.178, 2.140122, 0.0], [1.2356, 6.420366, 0.0], [1.2356, -3.56687, 24.167073]], "positions": [[3.10901, 3.243772, 21.193877], [8.094882, 4.742745, 19.231388], [3.103957, -1.05737, 21.1628], [1.839887, -1.736071, 19.187334], [4.297384, 1.090166, 21.192842], [3.062772, 0.342079, 19.179868], [5.568659, 3.197782, 21.192979], [4.3248, 2.508197, 19.226139], [5.558278, -1.056291, 21.190957], [5.597562, 4.545962, 19.22333], [6.785776, 1.071348, 21.16448], [5.4479, 0.384253, 19.224595], [8.026853, 3.238314, 21.165034], [6.835525, 2.503392, 19.189409], [0.615066, 0.37286, 1.008506], [8.034684, 4.647252, 23.209261], [1.849854, 2.508695, 1.001411], [1.850379, -1.7665, 23.216815], [3.089451, 4.645526, 1.008683], [3.087576, 0.365051, 23.216996], [4.330094, 6.791944, 1.008546], [4.324763, 2.509613, 23.228665], [4.325517, 2.509762, 0.988527], [4.319726, -1.772095, 23.20885], [5.56324, 4.654854, 1.000823], [5.560837, 0.374354, 23.209276], [6.800008, 6.785796, 1.000994], [6.800712, 2.510869, 23.216633], [0.54916, 0.279895, 4.988366], [5.541632, 1.774236, 3.023239], [1.81929, 2.515751, 5.034265], [0.624934, 1.782136, 3.054835], [3.204135, 4.633636, 4.986195], [1.863995, 3.947397, 3.053295], [3.04522, 0.471755, 4.994219], [3.090084, 6.07659, 3.026198], [4.327934, 2.50813, 4.991216], [3.082528, 1.822261, 3.025387], [5.587504, 4.678558, 5.034308], [4.353671, 3.928312, 3.023416], [6.810546, 6.751103, 5.031587], [5.545232, 6.077739, 3.054647], [1.376936, -1.674027, 15.117093], [6.216178, 0.232993, 17.104236], [4.86345, 3.808882, 15.184574], [3.46168, 3.581582, 17.152767], [7.130939, 2.893774, 15.117967], [5.714881, 2.701343, 17.145324], [3.249226, -0.095714, 15.155578], [1.863858, -0.359671, 17.103132], [6.83978, 5.353623, 15.157778], [4.137175, -1.172278, 17.084041], [2.913301, 2.302615, 15.160441], [7.625738, 4.13497, 17.108637], [5.226485, 1.34984, 15.145385], [3.84439, 1.200986, 17.143572], [2.585737, 4.746284, 11.115335], [6.135542, 0.274363, 13.091345], [4.850829, 3.793372, 11.083627], [3.420645, 3.599584, 13.083759], [7.146954, 2.9178, 11.115759], [5.741946, 2.671255, 13.084935], [3.266939, -0.12178, 11.077598], [1.839186, -0.332891, 13.072648], [6.843482, 5.356145, 11.096184], [5.392442, 5.147363, 13.089937], [2.930998, 2.293887, 11.109955], [1.547783, 2.067344, 13.092825], [5.222588, 1.368366, 11.124894], [3.814791, 1.214261, 13.085145], [2.464669, 4.770201, 7.114176], [7.313076, 6.689642, 9.080729], [4.844084, 3.797317, 7.075987], [3.444013, 3.638942, 9.048271], [1.06425, 0.847929, 7.113033], [5.769435, 2.698926, 9.052103], [4.548389, 6.164206, 7.118384], [1.862978, -0.352771, 9.078248], [6.808801, 5.355735, 7.117594], [5.408014, 5.126035, 9.095672], [2.962423, 2.290006, 7.070958], [1.534234, 2.107981, 9.077657], [5.209776, 1.41902, 7.072083], [3.803991, 1.171803, 9.048742]]}, "relaxed_by_dft_angstrom": {"symbols": ["Co", "Co", "Co", "Co", "Co", "Co", "Co", "Co", "Co", "Co", "Co", "Co", "Co", "Co", "Co", "Co", "Co", "Co", "Co", "Co", "Co", "Co", "Co", "Co", "Co", "Co", "Co", "Co", "Co", "Co", "Co", "Co", "Co", "Co", "Co", "Co", "Co", "Co", "Co", "Co", "Co", "Co", "Co", "Co", "Co", "Co", "Co", "Co", "Co", "Co", "Co", "Co", "Co", "Co", "Co", "Co", "Co", "Co", "Co", "Co", "Co", "Co", "Co", "Co", "Co", "W", "Co", "Co", "Co", "Co", "Co", "Co", "Co", "Co", "Co", "Co", "Co", "Co", "Co", "Co", "Co", "Co", "Co", "Co"], "cell": [[6.178, 2.140122, 0.0], [1.2356, 6.420366, 0.0], [1.2356, -3.56687, 24.167073]], "positions": [[3.108737, 3.244621, 21.199357], [8.094615, 4.750514, 19.232647], [3.103049, -1.05564, 21.165985], [1.842846, -1.731258, 19.186603], [4.297439, 1.091732, 21.194821], [3.063145, 0.345456, 19.177137], [5.569346, 3.199908, 21.200025], [4.327222, 2.512349, 19.228194], [5.558505, -1.054316, 21.193557], [5.601625, 4.54926, 19.227727], [6.7865, 1.074025, 21.16752], [5.450026, 0.390684, 19.225009], [8.028294, 3.240628, 21.16796], [6.83741, 2.507319, 19.190576], [0.61507, 0.372431, 1.010979], [8.03472, 4.647698, 23.206866], [1.849975, 2.508457, 1.004882], [1.851305, -1.765752, 23.213698], [3.089443, 4.644523, 1.011133], [3.087296, 0.365467, 23.213905], [4.330764, 6.790928, 1.010633], [4.324904, 2.509756, 23.225837], [4.324308, 2.508936, 0.992485], [4.319814, -1.772138, 23.205647], [5.563222, 4.654201, 1.004196], [5.561692, 0.374643, 23.207076], [6.799535, 6.784999, 1.003832], [6.801701, 2.510587, 23.213178], [0.549502, 0.273461, 4.983847], [5.541853, 1.773567, 3.018456], [1.81859, 2.513222, 5.033682], [0.624348, 1.781244, 3.051188], [3.206352, 4.631266, 4.985719], [1.863483, 3.944857, 3.04888], [3.045802, 0.469994, 4.995815], [3.09114, 6.074201, 3.023523], [4.327462, 2.50613, 4.992079], [3.082328, 1.819168, 3.023107], [5.588789, 4.675898, 5.035047], [4.353969, 3.926524, 3.019346], [6.811408, 6.748542, 5.031089], [5.546029, 6.076354, 3.052806], [1.384313, -1.67522, 15.111047], [6.22033, 0.224031, 17.104779], [4.867422, 3.811602, 15.193449], [3.457157, 3.574239, 17.157417], [7.128546, 2.901191, 15.109304], [5.712032, 2.697336, 17.150672], [3.251735, -0.103627, 15.15579], [1.860402, -0.360495, 17.105543], [6.83192, 5.354918, 15.165993], [4.13411, -1.170866, 17.09598], [2.914554, 2.300612, 15.15432], [7.626912, 4.12881, 17.115156], [5.22272, 1.3431, 15.135577], [3.84554, 1.202616, 17.147298], [2.598365, 4.748938, 11.118732], [6.150167, 0.271023, 13.100426], [4.85273, 3.781745, 11.061206], [3.418461, 3.593249, 13.092782], [7.139471, 2.92523, 11.119378], [5.733132, 2.657276, 13.097078], [3.260279, -0.120489, 11.056722], [1.831593, -0.321689, 13.081962], [6.850719, 5.36128, 11.071788], [5.396296, 5.145821, 13.084348], [2.930605, 2.292314, 11.111417], [1.554821, 2.065267, 13.102545], [5.220045, 1.35679, 11.128163], [3.811346, 1.21916, 13.093601], [2.458959, 4.77665, 7.107483], [7.311915, 6.692259, 9.080816], [4.840934, 3.799321, 7.076979], [3.438704, 3.640977, 9.044509], [1.063153, 0.854426, 7.103916], [5.771027, 2.700813, 9.048827], [4.546286, 6.164853, 7.121262], [1.858805, -0.352143, 9.074068], [6.805843, 5.358884, 7.118391], [5.406005, 5.128977, 9.109822], [2.962205, 2.292682, 7.067788], [1.535245, 2.106626, 9.074237], [5.208197, 1.422279, 7.065431], [3.806462, 1.177785, 9.046246]]}}, {"cell": "Σ7(0001) twist boundary with one W", "site": "in place of one Co, 0.0 Å from site 6, with like sites only 2.42 Å apart, 12 neighbours at 2.49–2.55 Å and the next at 3.42, -0.3 µB", "energy_from_the_grain_eV": 0.218, "dft_version": "0.2.0", "k_mesh": [5, 5, 2], "energy_eV": -436310.59214399615, "stress_GPa": [[-2.7574, -0.005, 0.0055], [-0.005, -2.7494, -0.0101], [0.0055, -0.0101, -4.327]], "total_site_moment_bohr_magnetons": 156.03, "start_made_by": "relaxation in the learned potential PET-OMat", "start_angstrom": {"symbols": ["Co", "Co", "Co", "Co", "Co", "Co", "Co", "Co", "Co", "Co", "Co", "Co", "Co", "Co", "Co", "Co", "Co", "Co", "Co", "Co", "Co", "W", "Co", "Co", "Co", "Co", "Co", "Co", "Co", "Co", "Co", "Co", "Co", "Co", "Co", "Co", "Co", "Co", "Co", "Co", "Co", "Co", "Co", "Co", "Co", "Co", "Co", "Co", "Co", "Co", "Co", "Co", "Co", "Co", "Co", "Co", "Co", "Co", "Co", "Co", "Co", "Co", "Co", "Co", "Co", "Co", "Co", "Co", "Co", "Co", "Co", "Co", "Co", "Co", "Co", "Co", "Co", "Co", "Co", "Co", "Co", "Co", "Co", "Co"], "cell": [[6.178, 2.140122, 0.0], [1.2356, 6.420366, 0.0], [1.2356, -3.56687, 24.167073]], "positions": [[3.087334, 3.250697, 21.141306], [8.102448, 4.722811, 19.187276], [3.10514, -1.078035, 21.151078], [1.842521, -1.736144, 19.155758], [4.308248, 1.053527, 21.141306], [3.071386, 0.328784, 19.155758], [5.600597, 3.209455, 21.141306], [4.33206, 2.50456, 19.211168], [5.56766, -1.06231, 21.156342], [5.603527, 4.550548, 19.187276], [6.785303, 1.078156, 21.151078], [5.468204, 0.380442, 19.187276], [8.048138, 3.233313, 21.151078], [6.846673, 2.500672, 19.155758], [0.590368, 0.382418, 1.0554], [8.004188, 4.634851, 23.202158], [1.849251, 2.488407, 1.003918], [1.833087, -1.748451, 23.210789], [3.098334, 4.605474, 1.0554], [3.086761, 0.326768, 23.210789], [4.365077, 6.806029, 1.0554], [4.33206, 2.50456, 23.230619], [4.33206, 2.50456, 1.006968], [4.340882, -1.740743, 23.202158], [5.559475, 4.662812, 1.003918], [5.593508, 0.339326, 23.202158], [6.823054, 6.782827, 1.003918], [6.840732, 2.514995, 23.210789], [0.558482, 0.274844, 5.008449], [5.54098, 1.762753, 3.05238], [1.823364, 2.511727, 5.059839], [0.632052, 1.782868, 3.079137], [3.207441, 4.631646, 5.008449], [1.864668, 3.941348, 3.079137], [3.052258, 0.467067, 5.008449], [3.09646, 6.07143, 3.032394], [4.33206, 2.50456, 5.018305], [3.085177, 1.828506, 3.05238], [5.592615, 4.67357, 5.059839], [4.370023, 3.922419, 3.05238], [6.815801, 6.748747, 5.059839], [5.557061, 6.069707, 3.079137], [1.361268, -1.678034, 15.102106], [6.207211, 0.233295, 17.061666], [4.872275, 3.839433, 15.134086], [3.463449, 3.590238, 17.117641], [7.137624, 2.888394, 15.102106], [5.706591, 2.713959, 17.117641], [3.261687, -0.117047, 15.102106], [1.86086, -0.348936, 17.070728], [6.80326, 5.358056, 15.100289], [4.125857, -1.156245, 17.061666], [2.905919, 2.304963, 15.134086], [7.605512, 4.156385, 17.061666], [5.217986, 1.369283, 15.134086], [3.82614, 1.209482, 17.117641], [2.566259, 4.742041, 11.120428], [6.098495, 0.267905, 13.08693], [4.857297, 3.827014, 11.128297], [3.449339, 3.620304, 13.07952], [7.152675, 2.915047, 11.120428], [5.739684, 2.711146, 13.07952], [3.277245, -0.143409, 11.120428], [1.86086, -0.348936, 13.066672], [6.80326, 5.358056, 11.140463], [5.385842, 5.152666, 13.08693], [2.924163, 2.298201, 11.128297], [1.511842, 2.093109, 13.08693], [5.214719, 1.388464, 11.128297], [3.807157, 1.182229, 13.07952], [2.458557, 4.772934, 7.136739], [7.305623, 6.68717, 9.105099], [4.834893, 3.801305, 7.098511], [3.44482, 3.640191, 9.075821], [1.055281, 0.852751, 7.136739], [5.759166, 2.705116, 9.075821], [4.539941, 6.168238, 7.136739], [1.86086, -0.348936, 9.100848], [6.80326, 5.358056, 7.140506], [5.40103, 5.128556, 9.105099], [2.957628, 2.291653, 7.098511], [1.525126, 2.118317, 9.105099], [5.203658, 1.420721, 7.098511], [3.792194, 1.168371, 9.075821]]}, "relaxed_by_dft_angstrom": {"symbols": ["Co", "Co", "Co", "Co", "Co", "Co", "Co", "Co", "Co", "Co", "Co", "Co", "Co", "Co", "Co", "Co", "Co", "Co", "Co", "Co", "Co", "W", "Co", "Co", "Co", "Co", "Co", "Co", "Co", "Co", "Co", "Co", "Co", "Co", "Co", "Co", "Co", "Co", "Co", "Co", "Co", "Co", "Co", "Co", "Co", "Co", "Co", "Co", "Co", "Co", "Co", "Co", "Co", "Co", "Co", "Co", "Co", "Co", "Co", "Co", "Co", "Co", "Co", "Co", "Co", "Co", "Co", "Co", "Co", "Co", "Co", "Co", "Co", "Co", "Co", "Co", "Co", "Co", "Co", "Co", "Co", "Co", "Co", "Co"], "cell": [[6.178, 2.140122, 0.0], [1.2356, 6.420366, 0.0], [1.2356, -3.56687, 24.167073]], "positions": [[3.095174, 3.248229, 21.138365], [8.103311, 4.725614, 19.18064], [3.10592, -1.083103, 21.157324], [1.838274, -1.734164, 19.152911], [4.306466, 1.061551, 21.138365], [3.071795, 0.324118, 19.152911], [5.594539, 3.203899, 21.138365], [4.33206, 2.50456, 19.198903], [5.56766, -1.06231, 21.159497], [5.605524, 4.548399, 19.18064], [6.780522, 1.080015, 21.157324], [5.465344, 0.379788, 19.18064], [8.052137, 3.236523, 21.157324], [6.85051, 2.503359, 19.152911], [0.585017, 0.390856, 1.079133], [7.998234, 4.636413, 23.192817], [1.848564, 2.477683, 1.001066], [1.81967, -1.743664, 23.20036], [3.093703, 4.596621, 1.079133], [3.089324, 0.312756, 23.20036], [4.37506, 6.806446, 1.079133], [4.33206, 2.50456, 23.245658], [4.33206, 2.50456, 1.006372], [4.345212, -1.736367, 23.192817], [5.550532, 4.668768, 1.001066], [5.595134, 0.333388, 23.192817], [6.832683, 6.787594, 1.001066], [6.851585, 2.524221, 23.20036], [0.557781, 0.273326, 5.008118], [5.538225, 1.759163, 3.052993], [1.82126, 2.511732, 5.06944], [0.633112, 1.784551, 3.081893], [3.209104, 4.631799, 5.008118], [1.86268, 3.941425, 3.081893], [3.051294, 0.468432, 5.008118], [3.09646, 6.07143, 3.026767], [4.33206, 2.50456, 5.022494], [3.083445, 1.832688, 3.052993], [5.593671, 4.67539, 5.06944], [4.374509, 3.921827, 3.052993], [6.816849, 6.746923, 5.06944], [5.557988, 6.067947, 3.081893], [1.36168, -1.677916, 15.095791], [6.209428, 0.232537, 17.058218], [4.872647, 3.839312, 15.129803], [3.463802, 3.590341, 17.116558], [7.13752, 2.887978, 15.095791], [5.706503, 2.713602, 17.116558], [3.26138, -0.116749, 15.095791], [1.86086, -0.348936, 17.06768], [6.80326, 5.358056, 15.098141], [4.125405, -1.153947, 17.058218], [2.905837, 2.305346, 15.129803], [7.603747, 4.154845, 17.058218], [5.217695, 1.369021, 15.129803], [3.825874, 1.209736, 17.116558], [2.566644, 4.742688, 11.118058], [6.098368, 0.267996, 13.087857], [4.857189, 3.826065, 11.124235], [3.449515, 3.620465, 13.081922], [7.153043, 2.91439, 11.118058], [5.739735, 2.710913, 13.081922], [3.276492, -0.143399, 11.118058], [1.86086, -0.348936, 13.069543], [6.80326, 5.358056, 11.136737], [5.385827, 5.152509, 13.087857], [2.925038, 2.298582, 11.124235], [1.511985, 2.093174, 13.087857], [5.213952, 1.389032, 11.124235], [3.80693, 1.1823, 13.081922], [2.457039, 4.773299, 7.135215], [7.306869, 6.687511, 9.110281], [4.832291, 3.800501, 7.101396], [3.443491, 3.639943, 9.079869], [1.056356, 0.853883, 7.135215], [5.759615, 2.706391, 9.079869], [4.540384, 6.16674, 7.135215], [1.86086, -0.348936, 9.099312], [6.80326, 5.358056, 7.144407], [5.400113, 5.129466, 9.110281], [2.959626, 2.289802, 7.101396], [1.524798, 2.117068, 9.110281], [5.204262, 1.423376, 7.101396], [3.793073, 1.167345, 9.079869]]}}], "run_times": ["r²SCAN lattice constants in the DFT code (2 atoms): 114 s on 16 vCPUs (AMD EPYC).", "r²SCAN equation of state in the DFT code (2 atoms): 35 s on 16 vCPUs (AMD EPYC).", "vibrations with the learned potential PET-OMat (96 atoms): 72 s on 16 vCPUs (AMD EPYC).", "search for sites, and vibrations, with the learned potential PET-OMat, 4 runs (80 to 96 atoms): 65 to 258 s each on 16 vCPUs (AMD EPYC, Intel Xeon).", "r²SCAN relaxation, 13 runs (80 to 96 atoms): 153 to 2,355 s each on 60 vCPUs (AMD EPYC, Intel Xeon).", "search for the boundary's structure with the learned potential PET-OMat, 3 runs (80 to 96 atoms): 78 to 117 s each on 16 vCPUs (Intel Xeon).", "r²SCAN relaxation (84 atoms): 2,105 s on 16 vCPUs (Intel Xeon)."]}